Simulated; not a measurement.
{"series": "Added H atoms in amorphous In–Ga–Zn oxides with Ga:Zn = 1:2", "what_changes": "In's share of the cations, and the rate of cooling where the members' names differ in it", "about": "These values are gathered from the members' own records, and the series may have further members that aren't given here. A pair of members is compared in the methods that have both. The methods disagree on it if two put it in opposite orders, each by more than any stated margin, and it's otherwise too close to tell if one is within that margin. Signs are counted likewise. A percentage is null where the mean size is within the margin. Agreement between methods doesn't show that they're right.", "quantities": [{"quantity": "the share of sites that aren't at charge +1 with the Fermi level at the conduction edge, before any hop, in %", "methods_and_checks": ["Plane-wave PAW DFT, in periodic amorphous cells of about 72 metal atoms that a learned potential quenched and r²SCAN relaxed. r²SCAN found the structures, and the hybrids are single points there. DD-PBE0 has 1/ε∞ of exact exchange, and HISS is a double range-separated hybrid. \"HSE06, relaxed\" is no single point, but has each structure converged again in HSE06. At each charge DFT relaxed starting structures about the site, and for a full shell that stayed there a learned potential proposed more. The lowest form at the site was taken, which needn't be the lowest in the cell. Where hops were searched, it then settled, step by step, into any lower minimum that it reaches with its electrons kept, either over less than 0.2 eV or, if that minimum is no hop away, by a way no higher than its lowest hop. Values are for the settled form unless they say otherwise. H was searched throughout one sphere, of radius 3.5 Å about an O, so its forms lie at different places. At +1 it's a hydroxyl. At −1 it was searched as H⁻ on metal, and separately as a hydroxyl beside two electrons that metals trap within 4.2 Å of the H, and a level takes the lower of those in each method unless it says otherwise. That second search mostly began by drawing two metals together as the O between them made way. It had no learned potential, hops or settling, so how fast its form arises is unknown, and charge 0 wasn't started from it. A formation energy has the Fermi level at the conduction edge, counts O from ½O₂ and H from ½H₂ at rest, and has Kumagai and Oba's correction for a charge's images. A level (q/q′) is the Fermi level at which those charges tie. Levels are counted from the same method's conduction edge in the perfect cell, with its atoms at rest, so a negative one is in the gap and a positive one in the band. A site that traps nothing in r²SCAN counts as a donor in the hybrids too, in which no search was made. From each method's conduction edge, 29 levels lay on average 0.57 eV higher in r²SCAN than in the RPA with G₀W₀'s edge, and 0.40 higher in HSE06 (19 and 14% of G₀W₀'s gap). DD-PBE0's and HISS's differed from the RPA's by 2 and 5% of it (root mean squares), though their gaps are 17% wider. In a larger sample r²SCAN's offset from the RPA was about 60% greater in Ga₂O₃ than in In-rich films, and HSE06's 35% (from seven and eight levels), so both probably understate a fall in levels with Ga. Shallow forms may ionise in a larger cell, and are commonest in films with little Ga. We found no measured thermodynamic level or formation energy of this defect in an amorphous film, so those and their trends with composition are unchecked. r²SCAN and HSE06 make H a shallow donor in crystalline ZnO, In₂O₃ and β-Ga₂O₃, as H or muonium is observed to be, while DD-PBE0 and HISS put its (+1/−1) level 0.3 eV under β-Ga₂O₃'s conduction edge. In dense amorphous InGaZnO₄ each method makes the lowest H⁺ stabler than the lowest H⁻ up to the conduction edge, in all eight cells, and in HSE06 no neutral atom was stable at any of 58 sites, as measured carriers and muons imply. A hydroxyl beside two trapped electrons, which was searched after that check, is stabler than the cell's lowest H⁺ at the edge in one of them in DD-PBE0 and HISS, and in none in r²SCAN or HSE06. With no bar set, H⁻'s filled level there (at the 50 or so sites where it stood out from the valence band) was on average 27% shallower in HSE06 than a measured state that grows with H but may be OH's, and 3 to 6% deeper in HISS and DD-PBE0. Five of hydrogen's harmonic wavenumbers in crystalline ZnO and In₂O₃ were 5.3% from measured ones in r²SCAN (root mean square, with the stretches' anharmonicity taken out), which just misses our bar of 5%. HSE06's gap of amorphous InGaZnO₄ is 21% under measured ones, and DD-PBE0's and HISS's are 8 to 9% over."], "members": [{"member": "In:Ga:Zn = 0:1:2, cooled at 30 K/ps", "note": "Of 28 sites.", "r²SCAN": 0.0, "HSE06": 0.0, "DD-PBE0": 82.0, "HISS": 36.0}, {"member": "In:Ga:Zn = 1:3:6, cooled at 10 K/ps", "note": "Of 32 sites.", "r²SCAN": 0.0, "HSE06": 3.0, "DD-PBE0": 50.0, "HISS": 34.0}, {"member": "In:Ga:Zn = 1:1:2, cooled at 30 K/ps", "note": "Of 32 sites.", "r²SCAN": 0.0, "HSE06": 0.0, "DD-PBE0": 22.0, "HISS": 9.0}, {"member": "In:Ga:Zn = 2:1:2, cooled at 10 K/ps", "note": "Of 28 sites.", "r²SCAN": 0.0, "HSE06": 0.0, "DD-PBE0": 4.0, "HISS": 4.0}, {"member": "In:Ga:Zn = 3:1:2, cooled at 10 K/ps", "note": "Of 28 sites.", "r²SCAN": 0.0, "HSE06": 0.0, "DD-PBE0": 0.0, "HISS": 0.0}], "agreement": {"margin": 13.0, "all methods": {"on_each_member's_sign": {"agree": 0, "disagree": 0, "too_close_to_tell": 5}, "on_each_pair's_order": {"agree": 0, "disagree": 0, "too_close_to_tell": 10}}, "HSE06 against r²SCAN": {"on_each_member's_sign": {"agree": 0, "disagree": 0, "too_close_to_tell": 5}, "on_each_pair's_order": {"agree": 0, "disagree": 0, "too_close_to_tell": 10}, "mean_difference": 0.6, "mean_absolute_difference_as_percent_of_the_mean_size": null, "mean_absolute_difference_in_changes_between_members_as_percent_of_their_mean_size": null}, "DD-PBE0 against r²SCAN": {"on_each_member's_sign": {"agree": 0, "disagree": 0, "too_close_to_tell": 5}, "on_each_pair's_order": {"agree": 0, "disagree": 0, "too_close_to_tell": 10}, "mean_difference": 31.6, "mean_absolute_difference_as_percent_of_the_mean_size": null, "mean_absolute_difference_in_changes_between_members_as_percent_of_their_mean_size": null}, "HISS against r²SCAN": {"on_each_member's_sign": {"agree": 0, "disagree": 0, "too_close_to_tell": 5}, "on_each_pair's_order": {"agree": 0, "disagree": 0, "too_close_to_tell": 10}, "mean_difference": 16.6, "mean_absolute_difference_as_percent_of_the_mean_size": null, "mean_absolute_difference_in_changes_between_members_as_percent_of_their_mean_size": null}}}, {"quantity": "the mean over sites of the level (+1/−1) from the conduction edge, in eV", "methods_and_checks": ["Plane-wave PAW DFT, in periodic amorphous cells of about 72 metal atoms that a learned potential quenched and r²SCAN relaxed. r²SCAN found the structures, and the hybrids are single points there. DD-PBE0 has 1/ε∞ of exact exchange, and HISS is a double range-separated hybrid. \"HSE06, relaxed\" is no single point, but has each structure converged again in HSE06. At each charge DFT relaxed starting structures about the site, and for a full shell that stayed there a learned potential proposed more. The lowest form at the site was taken, which needn't be the lowest in the cell. Where hops were searched, it then settled, step by step, into any lower minimum that it reaches with its electrons kept, either over less than 0.2 eV or, if that minimum is no hop away, by a way no higher than its lowest hop. Values are for the settled form unless they say otherwise. H was searched throughout one sphere, of radius 3.5 Å about an O, so its forms lie at different places. At +1 it's a hydroxyl. At −1 it was searched as H⁻ on metal, and separately as a hydroxyl beside two electrons that metals trap within 4.2 Å of the H, and a level takes the lower of those in each method unless it says otherwise. That second search mostly began by drawing two metals together as the O between them made way. It had no learned potential, hops or settling, so how fast its form arises is unknown, and charge 0 wasn't started from it. A formation energy has the Fermi level at the conduction edge, counts O from ½O₂ and H from ½H₂ at rest, and has Kumagai and Oba's correction for a charge's images. A level (q/q′) is the Fermi level at which those charges tie. Levels are counted from the same method's conduction edge in the perfect cell, with its atoms at rest, so a negative one is in the gap and a positive one in the band. A site that has no such form, as one that traps nothing, has no value. Two sites of a cell that give the same values, as where they lead to one form, count once. The methods share their sites, so they can agree on a difference that is only the sites' scatter, and the margin is only about one standard error of a difference. From each method's conduction edge, 29 levels lay on average 0.57 eV higher in r²SCAN than in the RPA with G₀W₀'s edge, and 0.40 higher in HSE06 (19 and 14% of G₀W₀'s gap). DD-PBE0's and HISS's differed from the RPA's by 2 and 5% of it (root mean squares), though their gaps are 17% wider. In a larger sample r²SCAN's offset from the RPA was about 60% greater in Ga₂O₃ than in In-rich films, and HSE06's 35% (from seven and eight levels), so both probably understate a fall in levels with Ga. Shallow forms may ionise in a larger cell, and are commonest in films with little Ga. We found no measured thermodynamic level or formation energy of this defect in an amorphous film, so those and their trends with composition are unchecked. r²SCAN and HSE06 make H a shallow donor in crystalline ZnO, In₂O₃ and β-Ga₂O₃, as H or muonium is observed to be, while DD-PBE0 and HISS put its (+1/−1) level 0.3 eV under β-Ga₂O₃'s conduction edge. In dense amorphous InGaZnO₄ each method makes the lowest H⁺ stabler than the lowest H⁻ up to the conduction edge, in all eight cells, and in HSE06 no neutral atom was stable at any of 58 sites, as measured carriers and muons imply. A hydroxyl beside two trapped electrons, which was searched after that check, is stabler than the cell's lowest H⁺ at the edge in one of them in DD-PBE0 and HISS, and in none in r²SCAN or HSE06. With no bar set, H⁻'s filled level there (at the 50 or so sites where it stood out from the valence band) was on average 27% shallower in HSE06 than a measured state that grows with H but may be OH's, and 3 to 6% deeper in HISS and DD-PBE0. Five of hydrogen's harmonic wavenumbers in crystalline ZnO and In₂O₃ were 5.3% from measured ones in r²SCAN (root mean square, with the stretches' anharmonicity taken out), which just misses our bar of 5%. HSE06's gap of amorphous InGaZnO₄ is 21% under measured ones, and DD-PBE0's and HISS's are 8 to 9% over."], "members": [{"member": "In:Ga:Zn = 0:1:2, cooled at 30 K/ps", "note": "Over 27 of 28 sites, with a standard error of about 0.03. At 4 of those 27 sites it rests on a form that is shallow in r²SCAN, with a filled level over the conduction edge or within 0.3 eV of it, and half or more of such forms ionised in a larger cell.", "r²SCAN": 0.55, "HSE06": 0.33, "DD-PBE0": -0.15, "HISS": 0.03, "HSE06, relaxed": 0.31}, {"member": "In:Ga:Zn = 1:3:6, cooled at 10 K/ps", "note": "Over 31 of 32 sites, with a standard error of about 0.04. At 7 of those 31 sites it rests on a form that is shallow in r²SCAN, with a filled level over the conduction edge or within 0.3 eV of it, and half or more of such forms ionised in a larger cell.", "r²SCAN": 0.62, "HSE06": 0.41, "DD-PBE0": -0.02, "HISS": 0.1, "HSE06, relaxed": 0.38}, {"member": "In:Ga:Zn = 1:1:2, cooled at 30 K/ps", "note": "Over 31 of 32 sites, with a standard error of about 0.05. At 14 of those 31 sites it rests on a form that is shallow in r²SCAN, with a filled level over the conduction edge or within 0.3 eV of it, and half or more of such forms ionised in a larger cell.", "r²SCAN": 0.82, "HSE06": 0.63, "DD-PBE0": 0.23, "HISS": 0.36, "HSE06, relaxed": 0.59}, {"member": "In:Ga:Zn = 2:1:2, cooled at 10 K/ps", "note": "Over 26 of 28 sites, with a standard error of about 0.04. At 14 of those 26 sites it rests on a form that is shallow in r²SCAN, with a filled level over the conduction edge or within 0.3 eV of it, and half or more of such forms ionised in a larger cell.", "r²SCAN": 0.97, "HSE06": 0.81, "DD-PBE0": 0.46, "HISS": 0.55, "HSE06, relaxed": 0.77}, {"member": "In:Ga:Zn = 3:1:2, cooled at 10 K/ps", "note": "Over 24 of 28 sites, with a standard error of about 0.05. At 11 of those 24 sites it rests on a form that is shallow in r²SCAN, with a filled level over the conduction edge or within 0.3 eV of it, and half or more of such forms ionised in a larger cell.", "r²SCAN": 1.07, "HSE06": 0.92, "DD-PBE0": 0.59, "HISS": 0.61, "HSE06, relaxed": 0.88}], "agreement": {"margin": 0.07, "all methods": {"on_each_member's_sign": {"agree": 3, "disagree": 1, "too_close_to_tell": 1}, "on_each_pair's_order": {"agree": 8, "disagree": 0, "too_close_to_tell": 2}}, "HSE06 against r²SCAN": {"on_each_member's_sign": {"agree": 5, "disagree": 0}, "on_each_pair's_order": {"agree": 9, "disagree": 0, "too_close_to_tell": 1}, "mean_difference": -0.186, "mean_absolute_difference_as_percent_of_the_mean_size": 23.1, "mean_absolute_difference_in_changes_between_members_as_percent_of_their_mean_size": 13.7}, "DD-PBE0 against r²SCAN": {"on_each_member's_sign": {"agree": 3, "disagree": 1, "too_close_to_tell": 1}, "on_each_pair's_order": {"agree": 9, "disagree": 0, "too_close_to_tell": 1}, "mean_difference": -0.584, "mean_absolute_difference_as_percent_of_the_mean_size": 72.5, "mean_absolute_difference_in_changes_between_members_as_percent_of_their_mean_size": 41.0}, "HISS against r²SCAN": {"on_each_member's_sign": {"agree": 4, "disagree": 0, "too_close_to_tell": 1}, "on_each_pair's_order": {"agree": 8, "disagree": 0, "too_close_to_tell": 2}, "mean_difference": -0.476, "mean_absolute_difference_as_percent_of_the_mean_size": 59.1, "mean_absolute_difference_in_changes_between_members_as_percent_of_their_mean_size": 18.7}, "HSE06, relaxed against r²SCAN": {"on_each_member's_sign": {"agree": 5, "disagree": 0}, "on_each_pair's_order": {"agree": 9, "disagree": 0, "too_close_to_tell": 1}, "mean_difference": -0.22, "mean_absolute_difference_as_percent_of_the_mean_size": 27.3, "mean_absolute_difference_in_changes_between_members_as_percent_of_their_mean_size": 10.1}}}, {"quantity": "the mean over sites of the level (+1/−1) from the conduction edge once each charge has made the most downhill of its lowest few hops, if any, in eV", "methods_and_checks": ["Plane-wave PAW DFT, in periodic amorphous cells of about 72 metal atoms that a learned potential quenched and r²SCAN relaxed. r²SCAN found the structures, and the hybrids are single points there. DD-PBE0 has 1/ε∞ of exact exchange, and HISS is a double range-separated hybrid. \"HSE06, relaxed\" is no single point, but has each structure converged again in HSE06. At each charge DFT relaxed starting structures about the site, and for a full shell that stayed there a learned potential proposed more. The lowest form at the site was taken, which needn't be the lowest in the cell. Where hops were searched, it then settled, step by step, into any lower minimum that it reaches with its electrons kept, either over less than 0.2 eV or, if that minimum is no hop away, by a way no higher than its lowest hop. Values are for the settled form unless they say otherwise. H was searched throughout one sphere, of radius 3.5 Å about an O, so its forms lie at different places. At +1 it's a hydroxyl. At −1 it was searched as H⁻ on metal, and separately as a hydroxyl beside two electrons that metals trap within 4.2 Å of the H, and a level takes the lower of those in each method unless it says otherwise. That second search mostly began by drawing two metals together as the O between them made way. It had no learned potential, hops or settling, so how fast its form arises is unknown, and charge 0 wasn't started from it. A formation energy has the Fermi level at the conduction edge, counts O from ½O₂ and H from ½H₂ at rest, and has Kumagai and Oba's correction for a charge's images. A level (q/q′) is the Fermi level at which those charges tie. Levels are counted from the same method's conduction edge in the perfect cell, with its atoms at rest, so a negative one is in the gap and a positive one in the band. A site that has no such form, as one that traps nothing, has no value. Two sites of a cell that give the same values, as where they lead to one form, count once. The methods share their sites, so they can agree on a difference that is only the sites' scatter, and the margin is only about one standard error of a difference. From each method's conduction edge, 29 levels lay on average 0.57 eV higher in r²SCAN than in the RPA with G₀W₀'s edge, and 0.40 higher in HSE06 (19 and 14% of G₀W₀'s gap). DD-PBE0's and HISS's differed from the RPA's by 2 and 5% of it (root mean squares), though their gaps are 17% wider. In a larger sample r²SCAN's offset from the RPA was about 60% greater in Ga₂O₃ than in In-rich films, and HSE06's 35% (from seven and eight levels), so both probably understate a fall in levels with Ga. Shallow forms may ionise in a larger cell, and are commonest in films with little Ga. We found no measured thermodynamic level or formation energy of this defect in an amorphous film, so those and their trends with composition are unchecked. r²SCAN and HSE06 make H a shallow donor in crystalline ZnO, In₂O₃ and β-Ga₂O₃, as H or muonium is observed to be, while DD-PBE0 and HISS put its (+1/−1) level 0.3 eV under β-Ga₂O₃'s conduction edge. In dense amorphous InGaZnO₄ each method makes the lowest H⁺ stabler than the lowest H⁻ up to the conduction edge, in all eight cells, and in HSE06 no neutral atom was stable at any of 58 sites, as measured carriers and muons imply. A hydroxyl beside two trapped electrons, which was searched after that check, is stabler than the cell's lowest H⁺ at the edge in one of them in DD-PBE0 and HISS, and in none in r²SCAN or HSE06. With no bar set, H⁻'s filled level there (at the 50 or so sites where it stood out from the valence band) was on average 27% shallower in HSE06 than a measured state that grows with H but may be OH's, and 3 to 6% deeper in HISS and DD-PBE0. Five of hydrogen's harmonic wavenumbers in crystalline ZnO and In₂O₃ were 5.3% from measured ones in r²SCAN (root mean square, with the stretches' anharmonicity taken out), which just misses our bar of 5%. HSE06's gap of amorphous InGaZnO₄ is 21% under measured ones, and DD-PBE0's and HISS's are 8 to 9% over."], "members": [{"member": "In:Ga:Zn = 0:1:2, cooled at 30 K/ps", "note": "Over 27 of 28 sites, with a standard error of about 0.03. At 4 of those 27 sites it rests on a form that is shallow in r²SCAN, with a filled level over the conduction edge or within 0.3 eV of it, and half or more of such forms ionised in a larger cell.", "r²SCAN": 0.55, "HSE06": 0.33, "DD-PBE0": -0.15, "HISS": 0.03, "HSE06, relaxed": 0.31}, {"member": "In:Ga:Zn = 1:3:6, cooled at 10 K/ps", "note": "Over 31 of 32 sites, with a standard error of about 0.04. At 7 of those 31 sites it rests on a form that is shallow in r²SCAN, with a filled level over the conduction edge or within 0.3 eV of it, and half or more of such forms ionised in a larger cell.", "r²SCAN": 0.63, "HSE06": 0.42, "DD-PBE0": -0.02, "HISS": 0.11, "HSE06, relaxed": 0.39}, {"member": "In:Ga:Zn = 1:1:2, cooled at 30 K/ps", "note": "Over 31 of 32 sites, with a standard error of about 0.04. At 14 of those 31 sites it rests on a form that is shallow in r²SCAN, with a filled level over the conduction edge or within 0.3 eV of it, and half or more of such forms ionised in a larger cell.", "r²SCAN": 0.84, "HSE06": 0.65, "DD-PBE0": 0.25, "HISS": 0.38, "HSE06, relaxed": 0.61}, {"member": "In:Ga:Zn = 2:1:2, cooled at 10 K/ps", "note": "Over 26 of 28 sites, with a standard error of about 0.04. At 14 of those 26 sites it rests on a form that is shallow in r²SCAN, with a filled level over the conduction edge or within 0.3 eV of it, and half or more of such forms ionised in a larger cell.", "r²SCAN": 0.97, "HSE06": 0.81, "DD-PBE0": 0.47, "HISS": 0.55, "HSE06, relaxed": 0.77}, {"member": "In:Ga:Zn = 3:1:2, cooled at 10 K/ps", "note": "Over 28 of 28 sites, with a standard error of about 0.04. At 14 of those 28 sites it rests on a form that is shallow in r²SCAN, with a filled level over the conduction edge or within 0.3 eV of it, and half or more of such forms ionised in a larger cell.", "r²SCAN": 1.07, "HSE06": 0.92, "DD-PBE0": 0.58, "HISS": 0.61}], "agreement": {"margin": 0.06, "all methods": {"on_each_member's_sign": {"agree": 3, "disagree": 1, "too_close_to_tell": 1}, "on_each_pair's_order": {"agree": 9, "disagree": 0, "too_close_to_tell": 1}}, "HSE06 against r²SCAN": {"on_each_member's_sign": {"agree": 5, "disagree": 0}, "on_each_pair's_order": {"agree": 10, "disagree": 0}, "mean_difference": -0.186, "mean_absolute_difference_as_percent_of_the_mean_size": 22.9, "mean_absolute_difference_in_changes_between_members_as_percent_of_their_mean_size": 13.8}, "DD-PBE0 against r²SCAN": {"on_each_member's_sign": {"agree": 3, "disagree": 1, "too_close_to_tell": 1}, "on_each_pair's_order": {"agree": 10, "disagree": 0}, "mean_difference": -0.586, "mean_absolute_difference_as_percent_of_the_mean_size": 72.2, "mean_absolute_difference_in_changes_between_members_as_percent_of_their_mean_size": 41.3}, "HISS against r²SCAN": {"on_each_member's_sign": {"agree": 4, "disagree": 0, "too_close_to_tell": 1}, "on_each_pair's_order": {"agree": 9, "disagree": 0, "too_close_to_tell": 1}, "mean_difference": -0.476, "mean_absolute_difference_as_percent_of_the_mean_size": 58.6, "mean_absolute_difference_in_changes_between_members_as_percent_of_their_mean_size": 18.8}, "HSE06, relaxed against r²SCAN": {"on_each_member's_sign": {"agree": 4, "disagree": 0}, "on_each_pair's_order": {"agree": 6, "disagree": 0}, "mean_difference": -0.227, "mean_absolute_difference_as_percent_of_the_mean_size": 30.4, "mean_absolute_difference_in_changes_between_members_as_percent_of_their_mean_size": 8.8}}}, {"quantity": "the mean over sites of the formation energy at charge +1, in eV", "methods_and_checks": ["Plane-wave PAW DFT, in periodic amorphous cells of about 72 metal atoms that a learned potential quenched and r²SCAN relaxed. r²SCAN found the structures, and the hybrids are single points there. DD-PBE0 has 1/ε∞ of exact exchange, and HISS is a double range-separated hybrid. \"HSE06, relaxed\" is no single point, but has each structure converged again in HSE06. At each charge DFT relaxed starting structures about the site, and for a full shell that stayed there a learned potential proposed more. The lowest form at the site was taken, which needn't be the lowest in the cell. Where hops were searched, it then settled, step by step, into any lower minimum that it reaches with its electrons kept, either over less than 0.2 eV or, if that minimum is no hop away, by a way no higher than its lowest hop. Values are for the settled form unless they say otherwise. H was searched throughout one sphere, of radius 3.5 Å about an O, so its forms lie at different places. At +1 it's a hydroxyl. At −1 it was searched as H⁻ on metal, and separately as a hydroxyl beside two electrons that metals trap within 4.2 Å of the H, and a level takes the lower of those in each method unless it says otherwise. That second search mostly began by drawing two metals together as the O between them made way. It had no learned potential, hops or settling, so how fast its form arises is unknown, and charge 0 wasn't started from it. A formation energy has the Fermi level at the conduction edge, counts O from ½O₂ and H from ½H₂ at rest, and has Kumagai and Oba's correction for a charge's images. A level (q/q′) is the Fermi level at which those charges tie. Levels are counted from the same method's conduction edge in the perfect cell, with its atoms at rest, so a negative one is in the gap and a positive one in the band. A site that has no such form, as one that traps nothing, has no value. Two sites of a cell that give the same values, as where they lead to one form, count once. The methods share their sites, so they can agree on a difference that is only the sites' scatter, and the margin is only about one standard error of a difference. From each method's conduction edge, 29 levels lay on average 0.57 eV higher in r²SCAN than in the RPA with G₀W₀'s edge, and 0.40 higher in HSE06 (19 and 14% of G₀W₀'s gap). DD-PBE0's and HISS's differed from the RPA's by 2 and 5% of it (root mean squares), though their gaps are 17% wider. In a larger sample r²SCAN's offset from the RPA was about 60% greater in Ga₂O₃ than in In-rich films, and HSE06's 35% (from seven and eight levels), so both probably understate a fall in levels with Ga. Shallow forms may ionise in a larger cell, and are commonest in films with little Ga. We found no measured thermodynamic level or formation energy of this defect in an amorphous film, so those and their trends with composition are unchecked. r²SCAN and HSE06 make H a shallow donor in crystalline ZnO, In₂O₃ and β-Ga₂O₃, as H or muonium is observed to be, while DD-PBE0 and HISS put its (+1/−1) level 0.3 eV under β-Ga₂O₃'s conduction edge. In dense amorphous InGaZnO₄ each method makes the lowest H⁺ stabler than the lowest H⁻ up to the conduction edge, in all eight cells, and in HSE06 no neutral atom was stable at any of 58 sites, as measured carriers and muons imply. A hydroxyl beside two trapped electrons, which was searched after that check, is stabler than the cell's lowest H⁺ at the edge in one of them in DD-PBE0 and HISS, and in none in r²SCAN or HSE06. With no bar set, H⁻'s filled level there (at the 50 or so sites where it stood out from the valence band) was on average 27% shallower in HSE06 than a measured state that grows with H but may be OH's, and 3 to 6% deeper in HISS and DD-PBE0. Five of hydrogen's harmonic wavenumbers in crystalline ZnO and In₂O₃ were 5.3% from measured ones in r²SCAN (root mean square, with the stretches' anharmonicity taken out), which just misses our bar of 5%. HSE06's gap of amorphous InGaZnO₄ is 21% under measured ones, and DD-PBE0's and HISS's are 8 to 9% over."], "members": [{"member": "In:Ga:Zn = 0:1:2, cooled at 30 K/ps", "note": "Over 27 of 28 sites, with a standard error of about 0.05.", "r²SCAN": -0.58, "HSE06": -0.33, "DD-PBE0": 0.16, "HISS": 0.0, "HSE06, relaxed": -0.31}, {"member": "In:Ga:Zn = 1:3:6, cooled at 10 K/ps", "note": "Over 30 of 32 sites, with a standard error of about 0.04.", "r²SCAN": -0.68, "HSE06": -0.47, "DD-PBE0": -0.04, "HISS": -0.16, "HSE06, relaxed": -0.44}, {"member": "In:Ga:Zn = 1:1:2, cooled at 30 K/ps", "note": "Over 32 of 32 sites, with a standard error of about 0.04.", "r²SCAN": -0.93, "HSE06": -0.74, "DD-PBE0": -0.34, "HISS": -0.42, "HSE06, relaxed": -0.71}, {"member": "In:Ga:Zn = 2:1:2, cooled at 10 K/ps", "note": "Over 25 of 28 sites, with a standard error of about 0.05.", "r²SCAN": -1.14, "HSE06": -1.0, "DD-PBE0": -0.66, "HISS": -0.72, "HSE06, relaxed": -0.96}, {"member": "In:Ga:Zn = 3:1:2, cooled at 10 K/ps", "note": "Over 26 of 28 sites, with a standard error of about 0.04.", "r²SCAN": -1.14, "HSE06": -0.99, "DD-PBE0": -0.66, "HISS": -0.66, "HSE06, relaxed": -0.95}], "agreement": {"margin": 0.07, "all methods": {"on_each_member's_sign": {"agree": 3, "disagree": 1, "too_close_to_tell": 1}, "on_each_pair's_order": {"agree": 9, "disagree": 0, "too_close_to_tell": 1}}, "HSE06 against r²SCAN": {"on_each_member's_sign": {"agree": 5, "disagree": 0}, "on_each_pair's_order": {"agree": 9, "disagree": 0, "too_close_to_tell": 1}, "mean_difference": 0.188, "mean_absolute_difference_as_percent_of_the_mean_size": 21.0, "mean_absolute_difference_in_changes_between_members_as_percent_of_their_mean_size": 17.7}, "DD-PBE0 against r²SCAN": {"on_each_member's_sign": {"agree": 3, "disagree": 1, "too_close_to_tell": 1}, "on_each_pair's_order": {"agree": 9, "disagree": 0, "too_close_to_tell": 1}, "mean_difference": 0.586, "mean_absolute_difference_as_percent_of_the_mean_size": 65.5, "mean_absolute_difference_in_changes_between_members_as_percent_of_their_mean_size": 43.0}, "HISS against r²SCAN": {"on_each_member's_sign": {"agree": 4, "disagree": 0, "too_close_to_tell": 1}, "on_each_pair's_order": {"agree": 9, "disagree": 0, "too_close_to_tell": 1}, "mean_difference": 0.502, "mean_absolute_difference_as_percent_of_the_mean_size": 56.2, "mean_absolute_difference_in_changes_between_members_as_percent_of_their_mean_size": 22.8}, "HSE06, relaxed against r²SCAN": {"on_each_member's_sign": {"agree": 5, "disagree": 0}, "on_each_pair's_order": {"agree": 9, "disagree": 0, "too_close_to_tell": 1}, "mean_difference": 0.22, "mean_absolute_difference_as_percent_of_the_mean_size": 24.6, "mean_absolute_difference_in_changes_between_members_as_percent_of_their_mean_size": 14.6}}}, {"quantity": "the mean over sites of the formation energy at charge −1, in eV", "methods_and_checks": ["Plane-wave PAW DFT, in periodic amorphous cells of about 72 metal atoms that a learned potential quenched and r²SCAN relaxed. r²SCAN found the structures, and the hybrids are single points there. DD-PBE0 has 1/ε∞ of exact exchange, and HISS is a double range-separated hybrid. \"HSE06, relaxed\" is no single point, but has each structure converged again in HSE06. At each charge DFT relaxed starting structures about the site, and for a full shell that stayed there a learned potential proposed more. The lowest form at the site was taken, which needn't be the lowest in the cell. Where hops were searched, it then settled, step by step, into any lower minimum that it reaches with its electrons kept, either over less than 0.2 eV or, if that minimum is no hop away, by a way no higher than its lowest hop. Values are for the settled form unless they say otherwise. H was searched throughout one sphere, of radius 3.5 Å about an O, so its forms lie at different places. At +1 it's a hydroxyl. At −1 it was searched as H⁻ on metal, and separately as a hydroxyl beside two electrons that metals trap within 4.2 Å of the H, and a level takes the lower of those in each method unless it says otherwise. That second search mostly began by drawing two metals together as the O between them made way. It had no learned potential, hops or settling, so how fast its form arises is unknown, and charge 0 wasn't started from it. A formation energy has the Fermi level at the conduction edge, counts O from ½O₂ and H from ½H₂ at rest, and has Kumagai and Oba's correction for a charge's images. A level (q/q′) is the Fermi level at which those charges tie. Levels are counted from the same method's conduction edge in the perfect cell, with its atoms at rest, so a negative one is in the gap and a positive one in the band. A site that has no such form, as one that traps nothing, has no value. Two sites of a cell that give the same values, as where they lead to one form, count once. The methods share their sites, so they can agree on a difference that is only the sites' scatter, and the margin is only about one standard error of a difference. From each method's conduction edge, 29 levels lay on average 0.57 eV higher in r²SCAN than in the RPA with G₀W₀'s edge, and 0.40 higher in HSE06 (19 and 14% of G₀W₀'s gap). DD-PBE0's and HISS's differed from the RPA's by 2 and 5% of it (root mean squares), though their gaps are 17% wider. In a larger sample r²SCAN's offset from the RPA was about 60% greater in Ga₂O₃ than in In-rich films, and HSE06's 35% (from seven and eight levels), so both probably understate a fall in levels with Ga. Shallow forms may ionise in a larger cell, and are commonest in films with little Ga. We found no measured thermodynamic level or formation energy of this defect in an amorphous film, so those and their trends with composition are unchecked. r²SCAN and HSE06 make H a shallow donor in crystalline ZnO, In₂O₃ and β-Ga₂O₃, as H or muonium is observed to be, while DD-PBE0 and HISS put its (+1/−1) level 0.3 eV under β-Ga₂O₃'s conduction edge. In dense amorphous InGaZnO₄ each method makes the lowest H⁺ stabler than the lowest H⁻ up to the conduction edge, in all eight cells, and in HSE06 no neutral atom was stable at any of 58 sites, as measured carriers and muons imply. A hydroxyl beside two trapped electrons, which was searched after that check, is stabler than the cell's lowest H⁺ at the edge in one of them in DD-PBE0 and HISS, and in none in r²SCAN or HSE06. With no bar set, H⁻'s filled level there (at the 50 or so sites where it stood out from the valence band) was on average 27% shallower in HSE06 than a measured state that grows with H but may be OH's, and 3 to 6% deeper in HISS and DD-PBE0. Five of hydrogen's harmonic wavenumbers in crystalline ZnO and In₂O₃ were 5.3% from measured ones in r²SCAN (root mean square, with the stretches' anharmonicity taken out), which just misses our bar of 5%. HSE06's gap of amorphous InGaZnO₄ is 21% under measured ones, and DD-PBE0's and HISS's are 8 to 9% over."], "members": [{"member": "In:Ga:Zn = 0:1:2, cooled at 30 K/ps", "note": "Over 27 of 28 sites, with a standard error of about 0.05. At 4 of those 27 sites it rests on a form that is shallow in r²SCAN, with a filled level over the conduction edge or within 0.3 eV of it, and half or more of such forms ionised in a larger cell.", "r²SCAN": 0.53, "HSE06": 0.34, "DD-PBE0": -0.14, "HISS": 0.06, "HSE06, relaxed": 0.32}, {"member": "In:Ga:Zn = 1:3:6, cooled at 10 K/ps", "note": "Over 32 of 32 sites, with a standard error of about 0.08. At 8 of those 32 sites it rests on a form that is shallow in r²SCAN, with a filled level over the conduction edge or within 0.3 eV of it, and half or more of such forms ionised in a larger cell.", "r²SCAN": 0.57, "HSE06": 0.36, "DD-PBE0": -0.08, "HISS": 0.06, "HSE06, relaxed": 0.33}, {"member": "In:Ga:Zn = 1:1:2, cooled at 30 K/ps", "note": "Over 31 of 32 sites, with a standard error of about 0.07. At 14 of those 31 sites it rests on a form that is shallow in r²SCAN, with a filled level over the conduction edge or within 0.3 eV of it, and half or more of such forms ionised in a larger cell.", "r²SCAN": 0.71, "HSE06": 0.52, "DD-PBE0": 0.13, "HISS": 0.31, "HSE06, relaxed": 0.48}, {"member": "In:Ga:Zn = 2:1:2, cooled at 10 K/ps", "note": "Over 27 of 28 sites, with a standard error of about 0.07. At 14 of those 27 sites it rests on a form that is shallow in r²SCAN, with a filled level over the conduction edge or within 0.3 eV of it, and half or more of such forms ionised in a larger cell.", "r²SCAN": 0.8, "HSE06": 0.61, "DD-PBE0": 0.27, "HISS": 0.36, "HSE06, relaxed": 0.57}, {"member": "In:Ga:Zn = 3:1:2, cooled at 10 K/ps", "note": "Over 26 of 28 sites, with a standard error of about 0.09. At 12 of those 26 sites it rests on a form that is shallow in r²SCAN, with a filled level over the conduction edge or within 0.3 eV of it, and half or more of such forms ionised in a larger cell.", "r²SCAN": 1.02, "HSE06": 0.86, "DD-PBE0": 0.53, "HISS": 0.58, "HSE06, relaxed": 0.82}], "agreement": {"margin": 0.12, "all methods": {"on_each_member's_sign": {"agree": 3, "disagree": 1, "too_close_to_tell": 1}, "on_each_pair's_order": {"agree": 8, "disagree": 0, "too_close_to_tell": 2}}, "HSE06 against r²SCAN": {"on_each_member's_sign": {"agree": 5, "disagree": 0}, "on_each_pair's_order": {"agree": 8, "disagree": 0, "too_close_to_tell": 2}, "mean_difference": -0.188, "mean_absolute_difference_as_percent_of_the_mean_size": 25.9, "mean_absolute_difference_in_changes_between_members_as_percent_of_their_mean_size": 8.3}, "DD-PBE0 against r²SCAN": {"on_each_member's_sign": {"agree": 3, "disagree": 1, "too_close_to_tell": 1}, "on_each_pair's_order": {"agree": 8, "disagree": 0, "too_close_to_tell": 2}, "mean_difference": -0.584, "mean_absolute_difference_as_percent_of_the_mean_size": 80.4, "mean_absolute_difference_in_changes_between_members_as_percent_of_their_mean_size": 39.7}, "HISS against r²SCAN": {"on_each_member's_sign": {"agree": 3, "disagree": 0, "too_close_to_tell": 2}, "on_each_pair's_order": {"agree": 8, "disagree": 0, "too_close_to_tell": 2}, "mean_difference": -0.452, "mean_absolute_difference_as_percent_of_the_mean_size": 62.3, "mean_absolute_difference_in_changes_between_members_as_percent_of_their_mean_size": 20.7}, "HSE06, relaxed against r²SCAN": {"on_each_member's_sign": {"agree": 5, "disagree": 0}, "on_each_pair's_order": {"agree": 8, "disagree": 0, "too_close_to_tell": 2}, "mean_difference": -0.222, "mean_absolute_difference_as_percent_of_the_mean_size": 30.6, "mean_absolute_difference_in_changes_between_members_as_percent_of_their_mean_size": 8.3}}}, {"quantity": "the mean over sites of the highest filled Kohn–Sham level with over 8% on H, where that is near or over the valence edge, at charge −1, from the conduction edge, in eV", "methods_and_checks": ["Plane-wave PAW DFT, in periodic amorphous cells of about 72 metal atoms that a learned potential quenched and r²SCAN relaxed. r²SCAN found the structures, and the hybrids are single points there. DD-PBE0 has 1/ε∞ of exact exchange, and HISS is a double range-separated hybrid. \"HSE06, relaxed\" is no single point, but has each structure converged again in HSE06. At each charge DFT relaxed starting structures about the site, and for a full shell that stayed there a learned potential proposed more. The lowest form at the site was taken, which needn't be the lowest in the cell. Where hops were searched, it then settled, step by step, into any lower minimum that it reaches with its electrons kept, either over less than 0.2 eV or, if that minimum is no hop away, by a way no higher than its lowest hop. Values are for the settled form unless they say otherwise. H was searched throughout one sphere, of radius 3.5 Å about an O, so its forms lie at different places. At +1 it's a hydroxyl. At −1 it was searched as H⁻ on metal, and separately as a hydroxyl beside two electrons that metals trap within 4.2 Å of the H, and a level takes the lower of those in each method unless it says otherwise. That second search mostly began by drawing two metals together as the O between them made way. It had no learned potential, hops or settling, so how fast its form arises is unknown, and charge 0 wasn't started from it. A formation energy has the Fermi level at the conduction edge, counts O from ½O₂ and H from ½H₂ at rest, and has Kumagai and Oba's correction for a charge's images. A level (q/q′) is the Fermi level at which those charges tie. Levels are counted from the same method's conduction edge in the perfect cell, with its atoms at rest, so a negative one is in the gap and a positive one in the band. A site that has no such form, as one that traps nothing, has no value. Two sites of a cell that give the same values, as where they lead to one form, count once. The methods share their sites, so they can agree on a difference that is only the sites' scatter, and the margin is only about one standard error of a difference. From each method's conduction edge, 29 levels lay on average 0.57 eV higher in r²SCAN than in the RPA with G₀W₀'s edge, and 0.40 higher in HSE06 (19 and 14% of G₀W₀'s gap). DD-PBE0's and HISS's differed from the RPA's by 2 and 5% of it (root mean squares), though their gaps are 17% wider. In a larger sample r²SCAN's offset from the RPA was about 60% greater in Ga₂O₃ than in In-rich films, and HSE06's 35% (from seven and eight levels), so both probably understate a fall in levels with Ga. Shallow forms may ionise in a larger cell, and are commonest in films with little Ga. We found no measured thermodynamic level or formation energy of this defect in an amorphous film, so those and their trends with composition are unchecked. r²SCAN and HSE06 make H a shallow donor in crystalline ZnO, In₂O₃ and β-Ga₂O₃, as H or muonium is observed to be, while DD-PBE0 and HISS put its (+1/−1) level 0.3 eV under β-Ga₂O₃'s conduction edge. In dense amorphous InGaZnO₄ each method makes the lowest H⁺ stabler than the lowest H⁻ up to the conduction edge, in all eight cells, and in HSE06 no neutral atom was stable at any of 58 sites, as measured carriers and muons imply. A hydroxyl beside two trapped electrons, which was searched after that check, is stabler than the cell's lowest H⁺ at the edge in one of them in DD-PBE0 and HISS, and in none in r²SCAN or HSE06. With no bar set, H⁻'s filled level there (at the 50 or so sites where it stood out from the valence band) was on average 27% shallower in HSE06 than a measured state that grows with H but may be OH's, and 3 to 6% deeper in HISS and DD-PBE0. Five of hydrogen's harmonic wavenumbers in crystalline ZnO and In₂O₃ were 5.3% from measured ones in r²SCAN (root mean square, with the stretches' anharmonicity taken out), which just misses our bar of 5%. HSE06's gap of amorphous InGaZnO₄ is 21% under measured ones, and DD-PBE0's and HISS's are 8 to 9% over."], "members": [{"member": "In:Ga:Zn = 0:1:2, cooled at 30 K/ps", "note": "Over 19 of 28 sites, with a standard error of about 0.06. It leaves out any site whose level is buried in the valence band in one of these methods, and so may be too shallow.", "HSE06": -2.33, "DD-PBE0": -3.52, "HISS": -3.15, "HSE06, relaxed": -2.35}, {"member": "In:Ga:Zn = 1:3:6, cooled at 10 K/ps", "note": "Over 25 of 32 sites, with a standard error of about 0.04. It leaves out any site whose level is buried in the valence band in one of these methods, and so may be too shallow.", "HSE06": -2.16, "DD-PBE0": -3.2, "HISS": -2.97, "HSE06, relaxed": -2.18}, {"member": "In:Ga:Zn = 1:1:2, cooled at 30 K/ps", "note": "Over 26 of 32 sites, with a standard error of about 0.05. It leaves out any site whose level is buried in the valence band in one of these methods, and so may be too shallow.", "HSE06": -1.99, "DD-PBE0": -2.95, "HISS": -2.79, "HSE06, relaxed": -2.03}, {"member": "In:Ga:Zn = 2:1:2, cooled at 10 K/ps", "note": "Over 24 of 28 sites, with a standard error of about 0.04. It leaves out any site whose level is buried in the valence band in one of these methods, and so may be too shallow.", "HSE06": -1.81, "DD-PBE0": -2.63, "HISS": -2.62, "HSE06, relaxed": -1.86}, {"member": "In:Ga:Zn = 3:1:2, cooled at 10 K/ps", "note": "Over 21 of 28 sites, with a standard error of about 0.04. It leaves out any site whose level is buried in the valence band in one of these methods, and so may be too shallow.", "r²SCAN": -0.93, "HSE06": -1.82, "DD-PBE0": -2.59, "HISS": -2.61, "HSE06, relaxed": -1.88}], "agreement": {"margin": 0.09, "all methods": {"on_each_member's_sign": {"agree": 5, "disagree": 0}, "on_each_pair's_order": {"agree": 9, "disagree": 0, "too_close_to_tell": 1}}, "DD-PBE0 against HSE06": {"on_each_member's_sign": {"agree": 5, "disagree": 0}, "on_each_pair's_order": {"agree": 9, "disagree": 0, "too_close_to_tell": 1}, "mean_difference": -0.956, "mean_absolute_difference_as_percent_of_the_mean_size": 47.3, "mean_absolute_difference_in_changes_between_members_as_percent_of_their_mean_size": 76.8}, "HISS against HSE06": {"on_each_member's_sign": {"agree": 5, "disagree": 0}, "on_each_pair's_order": {"agree": 9, "disagree": 0, "too_close_to_tell": 1}, "mean_difference": -0.806, "mean_absolute_difference_as_percent_of_the_mean_size": 39.9, "mean_absolute_difference_in_changes_between_members_as_percent_of_their_mean_size": 5.1}, "HSE06, relaxed against HSE06": {"on_each_member's_sign": {"agree": 5, "disagree": 0}, "on_each_pair's_order": {"agree": 9, "disagree": 0, "too_close_to_tell": 1}, "mean_difference": -0.038, "mean_absolute_difference_as_percent_of_the_mean_size": 1.9, "mean_absolute_difference_in_changes_between_members_as_percent_of_their_mean_size": 8.0}}}, {"quantity": "the mean over sites of the trapped electrons' Kohn–Sham level, where it's the highest filled one, at charge −1, from the conduction edge, in eV", "methods_and_checks": ["Plane-wave PAW DFT, in periodic amorphous cells of about 72 metal atoms that a learned potential quenched and r²SCAN relaxed. r²SCAN found the structures, and the hybrids are single points there. DD-PBE0 has 1/ε∞ of exact exchange, and HISS is a double range-separated hybrid. \"HSE06, relaxed\" is no single point, but has each structure converged again in HSE06. At each charge DFT relaxed starting structures about the site, and for a full shell that stayed there a learned potential proposed more. The lowest form at the site was taken, which needn't be the lowest in the cell. Where hops were searched, it then settled, step by step, into any lower minimum that it reaches with its electrons kept, either over less than 0.2 eV or, if that minimum is no hop away, by a way no higher than its lowest hop. Values are for the settled form unless they say otherwise. H was searched throughout one sphere, of radius 3.5 Å about an O, so its forms lie at different places. At +1 it's a hydroxyl. At −1 it was searched as H⁻ on metal, and separately as a hydroxyl beside two electrons that metals trap within 4.2 Å of the H, and a level takes the lower of those in each method unless it says otherwise. That second search mostly began by drawing two metals together as the O between them made way. It had no learned potential, hops or settling, so how fast its form arises is unknown, and charge 0 wasn't started from it. A formation energy has the Fermi level at the conduction edge, counts O from ½O₂ and H from ½H₂ at rest, and has Kumagai and Oba's correction for a charge's images. A level (q/q′) is the Fermi level at which those charges tie. Levels are counted from the same method's conduction edge in the perfect cell, with its atoms at rest, so a negative one is in the gap and a positive one in the band. A site that has no such form, as one that traps nothing, has no value. Two sites of a cell that give the same values, as where they lead to one form, count once. The methods share their sites, so they can agree on a difference that is only the sites' scatter, and the margin is only about one standard error of a difference. From each method's conduction edge, 29 levels lay on average 0.57 eV higher in r²SCAN than in the RPA with G₀W₀'s edge, and 0.40 higher in HSE06 (19 and 14% of G₀W₀'s gap). DD-PBE0's and HISS's differed from the RPA's by 2 and 5% of it (root mean squares), though their gaps are 17% wider. In a larger sample r²SCAN's offset from the RPA was about 60% greater in Ga₂O₃ than in In-rich films, and HSE06's 35% (from seven and eight levels), so both probably understate a fall in levels with Ga. Shallow forms may ionise in a larger cell, and are commonest in films with little Ga. We found no measured thermodynamic level or formation energy of this defect in an amorphous film, so those and their trends with composition are unchecked. r²SCAN and HSE06 make H a shallow donor in crystalline ZnO, In₂O₃ and β-Ga₂O₃, as H or muonium is observed to be, while DD-PBE0 and HISS put its (+1/−1) level 0.3 eV under β-Ga₂O₃'s conduction edge. In dense amorphous InGaZnO₄ each method makes the lowest H⁺ stabler than the lowest H⁻ up to the conduction edge, in all eight cells, and in HSE06 no neutral atom was stable at any of 58 sites, as measured carriers and muons imply. A hydroxyl beside two trapped electrons, which was searched after that check, is stabler than the cell's lowest H⁺ at the edge in one of them in DD-PBE0 and HISS, and in none in r²SCAN or HSE06. With no bar set, H⁻'s filled level there (at the 50 or so sites where it stood out from the valence band) was on average 27% shallower in HSE06 than a measured state that grows with H but may be OH's, and 3 to 6% deeper in HISS and DD-PBE0. Five of hydrogen's harmonic wavenumbers in crystalline ZnO and In₂O₃ were 5.3% from measured ones in r²SCAN (root mean square, with the stretches' anharmonicity taken out), which just misses our bar of 5%. HSE06's gap of amorphous InGaZnO₄ is 21% under measured ones, and DD-PBE0's and HISS's are 8 to 9% over."], "members": [{"member": "In:Ga:Zn = 0:1:2, cooled at 30 K/ps", "note": "Over 27 of 28 sites, with a standard error of about 0.07. It leaves out any site whose level is buried in the valence band in one of these methods, and so may be too shallow. At 6 of those 27 sites it rests on a form that is shallow in r²SCAN, with a filled level over the conduction edge or within 0.3 eV of it, and half or more of such forms ionised in a larger cell.", "r²SCAN": -0.55, "HSE06": -1.23, "DD-PBE0": -2.28, "HISS": -1.75, "HSE06, relaxed": -1.25}, {"member": "In:Ga:Zn = 1:3:6, cooled at 10 K/ps", "note": "Over 32 of 32 sites, with a standard error of about 0.08. It leaves out any site whose level is buried in the valence band in one of these methods, and so may be too shallow. At 10 of those 32 sites it rests on a form that is shallow in r²SCAN, with a filled level over the conduction edge or within 0.3 eV of it, and half or more of such forms ionised in a larger cell.", "r²SCAN": -0.46, "HSE06": -1.12, "DD-PBE0": -2.05, "HISS": -1.63, "HSE06, relaxed": -1.17}, {"member": "In:Ga:Zn = 1:1:2, cooled at 30 K/ps", "note": "Over 31 of 32 sites, with a standard error of about 0.07. It leaves out any site whose level is buried in the valence band in one of these methods, and so may be too shallow. At 17 of those 31 sites it rests on a form that is shallow in r²SCAN, with a filled level over the conduction edge or within 0.3 eV of it, and half or more of such forms ionised in a larger cell.", "r²SCAN": -0.25, "HSE06": -0.82, "DD-PBE0": -1.67, "HISS": -1.27, "HSE06, relaxed": -0.93}, {"member": "In:Ga:Zn = 2:1:2, cooled at 10 K/ps", "note": "Over 27 of 28 sites, with a standard error of about 0.08. It leaves out any site whose level is buried in the valence band in one of these methods, and so may be too shallow. At 15 of those 27 sites it rests on a form that is shallow in r²SCAN, with a filled level over the conduction edge or within 0.3 eV of it, and half or more of such forms ionised in a larger cell.", "r²SCAN": -0.2, "HSE06": -0.74, "DD-PBE0": -1.49, "HISS": -1.21, "HSE06, relaxed": -0.88}, {"member": "In:Ga:Zn = 3:1:2, cooled at 10 K/ps", "note": "Over 25 of 28 sites, with a standard error of about 0.07. It leaves out any site whose level is buried in the valence band in one of these methods, and so may be too shallow. At 16 of those 25 sites it rests on a form that is shallow in r²SCAN, with a filled level over the conduction edge or within 0.3 eV of it, and half or more of such forms ionised in a larger cell.", "r²SCAN": -0.13, "HSE06": -0.63, "DD-PBE0": -1.34, "HISS": -1.08, "HSE06, relaxed": -0.8}], "agreement": {"margin": 0.12, "all methods": {"on_each_member's_sign": {"agree": 5, "disagree": 0}, "on_each_pair's_order": {"agree": 6, "disagree": 0, "too_close_to_tell": 4}}, "HSE06 against r²SCAN": {"on_each_member's_sign": {"agree": 5, "disagree": 0}, "on_each_pair's_order": {"agree": 6, "disagree": 0, "too_close_to_tell": 4}, "mean_difference": -0.59, "mean_absolute_difference_as_percent_of_the_mean_size": 185.5, "mean_absolute_difference_in_changes_between_members_as_percent_of_their_mean_size": 43.6}, "DD-PBE0 against r²SCAN": {"on_each_member's_sign": {"agree": 5, "disagree": 0}, "on_each_pair's_order": {"agree": 6, "disagree": 0, "too_close_to_tell": 4}, "mean_difference": -1.45, "mean_absolute_difference_as_percent_of_the_mean_size": 455.3, "mean_absolute_difference_in_changes_between_members_as_percent_of_their_mean_size": 121.8}, "HISS against r²SCAN": {"on_each_member's_sign": {"agree": 5, "disagree": 0}, "on_each_pair's_order": {"agree": 6, "disagree": 0, "too_close_to_tell": 4}, "mean_difference": -1.07, "mean_absolute_difference_as_percent_of_the_mean_size": 336.5, "mean_absolute_difference_in_changes_between_members_as_percent_of_their_mean_size": 60.0}, "HSE06, relaxed against r²SCAN": {"on_each_member's_sign": {"agree": 5, "disagree": 0}, "on_each_pair's_order": {"agree": 6, "disagree": 0, "too_close_to_tell": 4}, "mean_difference": -0.688, "mean_absolute_difference_as_percent_of_the_mean_size": 216.4, "mean_absolute_difference_in_changes_between_members_as_percent_of_their_mean_size": 9.1}}}, {"quantity": "the mean over sites of the level (+1/−1) from the conduction edge with H⁻ alone at −1, in eV", "methods_and_checks": ["Plane-wave PAW DFT, in periodic amorphous cells of about 72 metal atoms that a learned potential quenched and r²SCAN relaxed. r²SCAN found the structures, and the hybrids are single points there. DD-PBE0 has 1/ε∞ of exact exchange, and HISS is a double range-separated hybrid. \"HSE06, relaxed\" is no single point, but has each structure converged again in HSE06. At each charge DFT relaxed starting structures about the site, and for a full shell that stayed there a learned potential proposed more. The lowest form at the site was taken, which needn't be the lowest in the cell. Where hops were searched, it then settled, step by step, into any lower minimum that it reaches with its electrons kept, either over less than 0.2 eV or, if that minimum is no hop away, by a way no higher than its lowest hop. Values are for the settled form unless they say otherwise. H was searched throughout one sphere, of radius 3.5 Å about an O, so its forms lie at different places. At +1 it's a hydroxyl. At −1 it was searched as H⁻ on metal, and separately as a hydroxyl beside two electrons that metals trap within 4.2 Å of the H, and a level takes the lower of those in each method unless it says otherwise. That second search mostly began by drawing two metals together as the O between them made way. It had no learned potential, hops or settling, so how fast its form arises is unknown, and charge 0 wasn't started from it. A formation energy has the Fermi level at the conduction edge, counts O from ½O₂ and H from ½H₂ at rest, and has Kumagai and Oba's correction for a charge's images. A level (q/q′) is the Fermi level at which those charges tie. Levels are counted from the same method's conduction edge in the perfect cell, with its atoms at rest, so a negative one is in the gap and a positive one in the band. A site that has no such form, as one that traps nothing, has no value. Two sites of a cell that give the same values, as where they lead to one form, count once. The methods share their sites, so they can agree on a difference that is only the sites' scatter, and the margin is only about one standard error of a difference. From each method's conduction edge, 29 levels lay on average 0.57 eV higher in r²SCAN than in the RPA with G₀W₀'s edge, and 0.40 higher in HSE06 (19 and 14% of G₀W₀'s gap). DD-PBE0's and HISS's differed from the RPA's by 2 and 5% of it (root mean squares), though their gaps are 17% wider. In a larger sample r²SCAN's offset from the RPA was about 60% greater in Ga₂O₃ than in In-rich films, and HSE06's 35% (from seven and eight levels), so both probably understate a fall in levels with Ga. Shallow forms may ionise in a larger cell, and are commonest in films with little Ga. We found no measured thermodynamic level or formation energy of this defect in an amorphous film, so those and their trends with composition are unchecked. r²SCAN and HSE06 make H a shallow donor in crystalline ZnO, In₂O₃ and β-Ga₂O₃, as H or muonium is observed to be, while DD-PBE0 and HISS put its (+1/−1) level 0.3 eV under β-Ga₂O₃'s conduction edge. In dense amorphous InGaZnO₄ each method makes the lowest H⁺ stabler than the lowest H⁻ up to the conduction edge, in all eight cells, and in HSE06 no neutral atom was stable at any of 58 sites, as measured carriers and muons imply. A hydroxyl beside two trapped electrons, which was searched after that check, is stabler than the cell's lowest H⁺ at the edge in one of them in DD-PBE0 and HISS, and in none in r²SCAN or HSE06. With no bar set, H⁻'s filled level there (at the 50 or so sites where it stood out from the valence band) was on average 27% shallower in HSE06 than a measured state that grows with H but may be OH's, and 3 to 6% deeper in HISS and DD-PBE0. Five of hydrogen's harmonic wavenumbers in crystalline ZnO and In₂O₃ were 5.3% from measured ones in r²SCAN (root mean square, with the stretches' anharmonicity taken out), which just misses our bar of 5%. HSE06's gap of amorphous InGaZnO₄ is 21% under measured ones, and DD-PBE0's and HISS's are 8 to 9% over."], "members": [{"member": "In:Ga:Zn = 0:1:2, cooled at 30 K/ps", "note": "Over 28 of 28 sites, with a standard error of about 0.03.", "r²SCAN": 0.65, "HSE06": 0.44, "DD-PBE0": -0.06, "HISS": 0.11, "HSE06, relaxed": 0.42}, {"member": "In:Ga:Zn = 1:3:6, cooled at 10 K/ps", "note": "Over 31 of 32 sites, with a standard error of about 0.04.", "r²SCAN": 0.79, "HSE06": 0.6, "DD-PBE0": 0.15, "HISS": 0.25, "HSE06, relaxed": 0.57}, {"member": "In:Ga:Zn = 1:1:2, cooled at 30 K/ps", "note": "Over 32 of 32 sites, with a standard error of about 0.04.", "r²SCAN": 1.04, "HSE06": 0.86, "DD-PBE0": 0.45, "HISS": 0.52, "HSE06, relaxed": 0.83}, {"member": "In:Ga:Zn = 2:1:2, cooled at 10 K/ps", "note": "Over 26 of 28 sites, with a standard error of about 0.03.", "r²SCAN": 1.22, "HSE06": 1.09, "DD-PBE0": 0.73, "HISS": 0.76, "HSE06, relaxed": 1.05}, {"member": "In:Ga:Zn = 3:1:2, cooled at 10 K/ps", "note": "Over 24 of 28 sites, with a standard error of about 0.04.", "r²SCAN": 1.28, "HSE06": 1.12, "DD-PBE0": 0.78, "HISS": 0.75, "HSE06, relaxed": 1.09}], "agreement": {"margin": 0.06, "all methods": {"on_each_member's_sign": {"agree": 4, "disagree": 0, "too_close_to_tell": 1}, "on_each_pair's_order": {"agree": 9, "disagree": 0, "too_close_to_tell": 1}}, "HSE06 against r²SCAN": {"on_each_member's_sign": {"agree": 5, "disagree": 0}, "on_each_pair's_order": {"agree": 9, "disagree": 0, "too_close_to_tell": 1}, "mean_difference": -0.174, "mean_absolute_difference_as_percent_of_the_mean_size": 17.5, "mean_absolute_difference_in_changes_between_members_as_percent_of_their_mean_size": 11.2}, "DD-PBE0 against r²SCAN": {"on_each_member's_sign": {"agree": 4, "disagree": 0, "too_close_to_tell": 1}, "on_each_pair's_order": {"agree": 9, "disagree": 0, "too_close_to_tell": 1}, "mean_difference": -0.586, "mean_absolute_difference_as_percent_of_the_mean_size": 58.8, "mean_absolute_difference_in_changes_between_members_as_percent_of_their_mean_size": 34.3}, "HISS against r²SCAN": {"on_each_member's_sign": {"agree": 5, "disagree": 0}, "on_each_pair's_order": {"agree": 9, "disagree": 0, "too_close_to_tell": 1}, "mean_difference": -0.518, "mean_absolute_difference_as_percent_of_the_mean_size": 52.0, "mean_absolute_difference_in_changes_between_members_as_percent_of_their_mean_size": 10.7}, "HSE06, relaxed against r²SCAN": {"on_each_member's_sign": {"agree": 5, "disagree": 0}, "on_each_pair's_order": {"agree": 9, "disagree": 0, "too_close_to_tell": 1}, "mean_difference": -0.204, "mean_absolute_difference_as_percent_of_the_mean_size": 20.5, "mean_absolute_difference_in_changes_between_members_as_percent_of_their_mean_size": 8.9}}}, {"quantity": "the mean over sites of the formation energy at charge −1 with H⁻ alone, in eV", "methods_and_checks": ["Plane-wave PAW DFT, in periodic amorphous cells of about 72 metal atoms that a learned potential quenched and r²SCAN relaxed. r²SCAN found the structures, and the hybrids are single points there. DD-PBE0 has 1/ε∞ of exact exchange, and HISS is a double range-separated hybrid. \"HSE06, relaxed\" is no single point, but has each structure converged again in HSE06. At each charge DFT relaxed starting structures about the site, and for a full shell that stayed there a learned potential proposed more. The lowest form at the site was taken, which needn't be the lowest in the cell. Where hops were searched, it then settled, step by step, into any lower minimum that it reaches with its electrons kept, either over less than 0.2 eV or, if that minimum is no hop away, by a way no higher than its lowest hop. Values are for the settled form unless they say otherwise. H was searched throughout one sphere, of radius 3.5 Å about an O, so its forms lie at different places. At +1 it's a hydroxyl. At −1 it was searched as H⁻ on metal, and separately as a hydroxyl beside two electrons that metals trap within 4.2 Å of the H, and a level takes the lower of those in each method unless it says otherwise. That second search mostly began by drawing two metals together as the O between them made way. It had no learned potential, hops or settling, so how fast its form arises is unknown, and charge 0 wasn't started from it. A formation energy has the Fermi level at the conduction edge, counts O from ½O₂ and H from ½H₂ at rest, and has Kumagai and Oba's correction for a charge's images. A level (q/q′) is the Fermi level at which those charges tie. Levels are counted from the same method's conduction edge in the perfect cell, with its atoms at rest, so a negative one is in the gap and a positive one in the band. A site that has no such form, as one that traps nothing, has no value. Two sites of a cell that give the same values, as where they lead to one form, count once. The methods share their sites, so they can agree on a difference that is only the sites' scatter, and the margin is only about one standard error of a difference. From each method's conduction edge, 29 levels lay on average 0.57 eV higher in r²SCAN than in the RPA with G₀W₀'s edge, and 0.40 higher in HSE06 (19 and 14% of G₀W₀'s gap). DD-PBE0's and HISS's differed from the RPA's by 2 and 5% of it (root mean squares), though their gaps are 17% wider. In a larger sample r²SCAN's offset from the RPA was about 60% greater in Ga₂O₃ than in In-rich films, and HSE06's 35% (from seven and eight levels), so both probably understate a fall in levels with Ga. Shallow forms may ionise in a larger cell, and are commonest in films with little Ga. We found no measured thermodynamic level or formation energy of this defect in an amorphous film, so those and their trends with composition are unchecked. r²SCAN and HSE06 make H a shallow donor in crystalline ZnO, In₂O₃ and β-Ga₂O₃, as H or muonium is observed to be, while DD-PBE0 and HISS put its (+1/−1) level 0.3 eV under β-Ga₂O₃'s conduction edge. In dense amorphous InGaZnO₄ each method makes the lowest H⁺ stabler than the lowest H⁻ up to the conduction edge, in all eight cells, and in HSE06 no neutral atom was stable at any of 58 sites, as measured carriers and muons imply. A hydroxyl beside two trapped electrons, which was searched after that check, is stabler than the cell's lowest H⁺ at the edge in one of them in DD-PBE0 and HISS, and in none in r²SCAN or HSE06. With no bar set, H⁻'s filled level there (at the 50 or so sites where it stood out from the valence band) was on average 27% shallower in HSE06 than a measured state that grows with H but may be OH's, and 3 to 6% deeper in HISS and DD-PBE0. Five of hydrogen's harmonic wavenumbers in crystalline ZnO and In₂O₃ were 5.3% from measured ones in r²SCAN (root mean square, with the stretches' anharmonicity taken out), which just misses our bar of 5%. HSE06's gap of amorphous InGaZnO₄ is 21% under measured ones, and DD-PBE0's and HISS's are 8 to 9% over."], "members": [{"member": "In:Ga:Zn = 0:1:2, cooled at 30 K/ps", "note": "Over 28 of 28 sites, with a standard error of about 0.05.", "r²SCAN": 0.72, "HSE06": 0.54, "DD-PBE0": 0.03, "HISS": 0.2, "HSE06, relaxed": 0.52}, {"member": "In:Ga:Zn = 1:3:6, cooled at 10 K/ps", "note": "Over 32 of 32 sites, with a standard error of about 0.06.", "r²SCAN": 0.91, "HSE06": 0.73, "DD-PBE0": 0.27, "HISS": 0.36, "HSE06, relaxed": 0.71}, {"member": "In:Ga:Zn = 1:1:2, cooled at 30 K/ps", "note": "Over 32 of 32 sites, with a standard error of about 0.05.", "r²SCAN": 1.14, "HSE06": 0.98, "DD-PBE0": 0.56, "HISS": 0.62, "HSE06, relaxed": 0.95}, {"member": "In:Ga:Zn = 2:1:2, cooled at 10 K/ps", "note": "Over 27 of 28 sites, with a standard error of about 0.06.", "r²SCAN": 1.3, "HSE06": 1.16, "DD-PBE0": 0.79, "HISS": 0.79, "HSE06, relaxed": 1.13}, {"member": "In:Ga:Zn = 3:1:2, cooled at 10 K/ps", "note": "Over 26 of 28 sites, with a standard error of about 0.07.", "r²SCAN": 1.4, "HSE06": 1.25, "DD-PBE0": 0.9, "HISS": 0.83, "HSE06, relaxed": 1.22}], "agreement": {"margin": 0.09, "all methods": {"on_each_member's_sign": {"agree": 4, "disagree": 0, "too_close_to_tell": 1}, "on_each_pair's_order": {"agree": 9, "disagree": 0, "too_close_to_tell": 1}}, "HSE06 against r²SCAN": {"on_each_member's_sign": {"agree": 5, "disagree": 0}, "on_each_pair's_order": {"agree": 9, "disagree": 0, "too_close_to_tell": 1}, "mean_difference": -0.162, "mean_absolute_difference_as_percent_of_the_mean_size": 14.8, "mean_absolute_difference_in_changes_between_members_as_percent_of_their_mean_size": 6.3}, "DD-PBE0 against r²SCAN": {"on_each_member's_sign": {"agree": 4, "disagree": 0, "too_close_to_tell": 1}, "on_each_pair's_order": {"agree": 10, "disagree": 0}, "mean_difference": -0.584, "mean_absolute_difference_as_percent_of_the_mean_size": 53.4, "mean_absolute_difference_in_changes_between_members_as_percent_of_their_mean_size": 29.1}, "HISS against r²SCAN": {"on_each_member's_sign": {"agree": 5, "disagree": 0}, "on_each_pair's_order": {"agree": 9, "disagree": 0, "too_close_to_tell": 1}, "mean_difference": -0.534, "mean_absolute_difference_as_percent_of_the_mean_size": 48.8, "mean_absolute_difference_in_changes_between_members_as_percent_of_their_mean_size": 8.6}, "HSE06, relaxed against r²SCAN": {"on_each_member's_sign": {"agree": 5, "disagree": 0}, "on_each_pair's_order": {"agree": 9, "disagree": 0, "too_close_to_tell": 1}, "mean_difference": -0.188, "mean_absolute_difference_as_percent_of_the_mean_size": 17.2, "mean_absolute_difference_in_changes_between_members_as_percent_of_their_mean_size": 4.6}}}, {"quantity": "the mean over sites of the energy at charge −1 of the hydroxyl beside trapped electrons, over H⁻'s, in eV", "methods_and_checks": ["Plane-wave PAW DFT, in periodic amorphous cells of about 72 metal atoms that a learned potential quenched and r²SCAN relaxed. r²SCAN found the structures, and the hybrids are single points there. DD-PBE0 has 1/ε∞ of exact exchange, and HISS is a double range-separated hybrid. \"HSE06, relaxed\" is no single point, but has each structure converged again in HSE06. At each charge DFT relaxed starting structures about the site, and for a full shell that stayed there a learned potential proposed more. The lowest form at the site was taken, which needn't be the lowest in the cell. Where hops were searched, it then settled, step by step, into any lower minimum that it reaches with its electrons kept, either over less than 0.2 eV or, if that minimum is no hop away, by a way no higher than its lowest hop. Values are for the settled form unless they say otherwise. H was searched throughout one sphere, of radius 3.5 Å about an O, so its forms lie at different places. At +1 it's a hydroxyl. At −1 it was searched as H⁻ on metal, and separately as a hydroxyl beside two electrons that metals trap within 4.2 Å of the H, and a level takes the lower of those in each method unless it says otherwise. That second search mostly began by drawing two metals together as the O between them made way. It had no learned potential, hops or settling, so how fast its form arises is unknown, and charge 0 wasn't started from it. A formation energy has the Fermi level at the conduction edge, counts O from ½O₂ and H from ½H₂ at rest, and has Kumagai and Oba's correction for a charge's images. A level (q/q′) is the Fermi level at which those charges tie. Levels are counted from the same method's conduction edge in the perfect cell, with its atoms at rest, so a negative one is in the gap and a positive one in the band. A site that has no such form, as one that traps nothing, has no value. Two sites of a cell that give the same values, as where they lead to one form, count once. The methods share their sites, so they can agree on a difference that is only the sites' scatter, and the margin is only about one standard error of a difference. From each method's conduction edge, 29 levels lay on average 0.57 eV higher in r²SCAN than in the RPA with G₀W₀'s edge, and 0.40 higher in HSE06 (19 and 14% of G₀W₀'s gap). DD-PBE0's and HISS's differed from the RPA's by 2 and 5% of it (root mean squares), though their gaps are 17% wider. In a larger sample r²SCAN's offset from the RPA was about 60% greater in Ga₂O₃ than in In-rich films, and HSE06's 35% (from seven and eight levels), so both probably understate a fall in levels with Ga. Shallow forms may ionise in a larger cell, and are commonest in films with little Ga. We found no measured thermodynamic level or formation energy of this defect in an amorphous film, so those and their trends with composition are unchecked. r²SCAN and HSE06 make H a shallow donor in crystalline ZnO, In₂O₃ and β-Ga₂O₃, as H or muonium is observed to be, while DD-PBE0 and HISS put its (+1/−1) level 0.3 eV under β-Ga₂O₃'s conduction edge. In dense amorphous InGaZnO₄ each method makes the lowest H⁺ stabler than the lowest H⁻ up to the conduction edge, in all eight cells, and in HSE06 no neutral atom was stable at any of 58 sites, as measured carriers and muons imply. A hydroxyl beside two trapped electrons, which was searched after that check, is stabler than the cell's lowest H⁺ at the edge in one of them in DD-PBE0 and HISS, and in none in r²SCAN or HSE06. With no bar set, H⁻'s filled level there (at the 50 or so sites where it stood out from the valence band) was on average 27% shallower in HSE06 than a measured state that grows with H but may be OH's, and 3 to 6% deeper in HISS and DD-PBE0. Five of hydrogen's harmonic wavenumbers in crystalline ZnO and In₂O₃ were 5.3% from measured ones in r²SCAN (root mean square, with the stretches' anharmonicity taken out), which just misses our bar of 5%. HSE06's gap of amorphous InGaZnO₄ is 21% under measured ones, and DD-PBE0's and HISS's are 8 to 9% over."], "members": [{"member": "In:Ga:Zn = 0:1:2, cooled at 30 K/ps", "note": "Over 27 of 28 sites, with a standard error of about 0.05. At 6 of those 27 sites it rests on a form that is shallow in r²SCAN, with a filled level over the conduction edge or within 0.3 eV of it, and half or more of such forms ionised in a larger cell.", "r²SCAN": -0.14, "HSE06": -0.16, "DD-PBE0": -0.11, "HISS": -0.01, "HSE06, relaxed": -0.17}, {"member": "In:Ga:Zn = 1:3:6, cooled at 10 K/ps", "note": "Over 32 of 32 sites, with a standard error of about 0.08. At 10 of those 32 sites it rests on a form that is shallow in r²SCAN, with a filled level over the conduction edge or within 0.3 eV of it, and half or more of such forms ionised in a larger cell.", "r²SCAN": -0.3, "HSE06": -0.33, "DD-PBE0": -0.29, "HISS": -0.18, "HSE06, relaxed": -0.34}, {"member": "In:Ga:Zn = 1:1:2, cooled at 30 K/ps", "note": "Over 31 of 32 sites, with a standard error of about 0.06. At 17 of those 31 sites it rests on a form that is shallow in r²SCAN, with a filled level over the conduction edge or within 0.3 eV of it, and half or more of such forms ionised in a larger cell.", "r²SCAN": -0.44, "HSE06": -0.46, "DD-PBE0": -0.42, "HISS": -0.25, "HSE06, relaxed": -0.48}, {"member": "In:Ga:Zn = 2:1:2, cooled at 10 K/ps", "note": "Over 26 of 28 sites, with a standard error of about 0.07. At 14 of those 26 sites it rests on a form that is shallow in r²SCAN, with a filled level over the conduction edge or within 0.3 eV of it, and half or more of such forms ionised in a larger cell.", "r²SCAN": -0.47, "HSE06": -0.53, "DD-PBE0": -0.5, "HISS": -0.37, "HSE06, relaxed": -0.54}, {"member": "In:Ga:Zn = 3:1:2, cooled at 10 K/ps", "note": "Over 23 of 28 sites, with a standard error of about 0.09. At 15 of those 23 sites it rests on a form that is shallow in r²SCAN, with a filled level over the conduction edge or within 0.3 eV of it, and half or more of such forms ionised in a larger cell.", "r²SCAN": -0.27, "HSE06": -0.29, "DD-PBE0": -0.26, "HISS": -0.07, "HSE06, relaxed": -0.3}], "agreement": {"margin": 0.13, "all methods": {"on_each_member's_sign": {"agree": 3, "disagree": 0, "too_close_to_tell": 2}, "on_each_pair's_order": {"agree": 6, "disagree": 0, "too_close_to_tell": 4}}, "HSE06 against r²SCAN": {"on_each_member's_sign": {"agree": 5, "disagree": 0}, "on_each_pair's_order": {"agree": 6, "disagree": 0, "too_close_to_tell": 4}, "mean_difference": -0.03, "mean_absolute_difference_as_percent_of_the_mean_size": 9.3, "mean_absolute_difference_in_changes_between_members_as_percent_of_their_mean_size": 10.8}, "DD-PBE0 against r²SCAN": {"on_each_member's_sign": {"agree": 4, "disagree": 0, "too_close_to_tell": 1}, "on_each_pair's_order": {"agree": 6, "disagree": 0, "too_close_to_tell": 4}, "mean_difference": 0.008, "mean_absolute_difference_as_percent_of_the_mean_size": 6.2, "mean_absolute_difference_in_changes_between_members_as_percent_of_their_mean_size": 15.7}, "HISS against r²SCAN": {"on_each_member's_sign": {"agree": 3, "disagree": 0, "too_close_to_tell": 2}, "on_each_pair's_order": {"agree": 6, "disagree": 0, "too_close_to_tell": 4}, "mean_difference": 0.148, "mean_absolute_difference_as_percent_of_the_mean_size": 45.7, "mean_absolute_difference_in_changes_between_members_as_percent_of_their_mean_size": 32.5}, "HSE06, relaxed against r²SCAN": {"on_each_member's_sign": {"agree": 5, "disagree": 0}, "on_each_pair's_order": {"agree": 7, "disagree": 0, "too_close_to_tell": 3}, "mean_difference": -0.042, "mean_absolute_difference_as_percent_of_the_mean_size": 13.0, "mean_absolute_difference_in_changes_between_members_as_percent_of_their_mean_size": 10.8}}}, {"quantity": "the mean over sites of the barrier of the lowest hop found at charge +1 (the proton moves to another O), in eV", "methods_and_checks": ["Plane-wave PAW DFT, in periodic amorphous cells of about 72 metal atoms that a learned potential quenched and r²SCAN relaxed. r²SCAN found the structures, and the hybrids are single points there. DD-PBE0 has 1/ε∞ of exact exchange, and HISS is a double range-separated hybrid. \"HSE06, relaxed\" is no single point, but has each structure converged again in HSE06. At each charge DFT relaxed starting structures about the site, and for a full shell that stayed there a learned potential proposed more. The lowest form at the site was taken, which needn't be the lowest in the cell. Where hops were searched, it then settled, step by step, into any lower minimum that it reaches with its electrons kept, either over less than 0.2 eV or, if that minimum is no hop away, by a way no higher than its lowest hop. Values are for the settled form unless they say otherwise. H was searched throughout one sphere, of radius 3.5 Å about an O, so its forms lie at different places. At +1 it's a hydroxyl. At −1 it was searched as H⁻ on metal, and separately as a hydroxyl beside two electrons that metals trap within 4.2 Å of the H, and a level takes the lower of those in each method unless it says otherwise. That second search mostly began by drawing two metals together as the O between them made way. It had no learned potential, hops or settling, so how fast its form arises is unknown, and charge 0 wasn't started from it. A hop moves an O or H by over 1.5 Å to another site, or changes what an H is bonded to. It keeps any trapped electrons at every minimum and saddle on its way, and in r²SCAN has a barrier back of at least 0.15 eV. Its barrier is r²SCAN's highest saddle over the start, with no zero-point energy or correction for images. Where it has several, those within 0.1 eV of that one were tested too, and some lower ones, as where its prefactor is large. Its rate adds the waiting time over any of them that lengthens the wait by a quarter or more in some method. An untested one may still be the slowest. A rate is along that one way, and counts no time in any minimum but the start. A hop's end may fall further. A single hop may be undone, so these aren't the activation energies of diffusion. A hop is a site's lowest of its sort in r²SCAN, even where the defect would sooner ionise. A site has no value where none of that sort was converged, and may have none where its search suggests a lower one, so those that have one needn't be typical. Nor has it one in a method in which the hop is shallow, with a filled level at its start or a counted saddle over the conduction edge or within 0.3 eV of it. Two sites of a cell that give the same values, as where they lead to one form, count once. The methods share their sites, so they can agree on a difference that is only the sites' scatter, and the margin is only about one standard error of a difference. Against the RPA at the same structures, 36 barriers of defects with H were on average 12% lower in r²SCAN, and 7 to 8% in HSE06 and DD-PBE0, while HISS's scattered by 12%. For 24 of bare vacancies, the root mean square difference was 5% in HSE06 and DD-PBE0, 10% in r²SCAN and 14% in HISS. Converged again in cells eight times as large, in r²SCAN at the lower cutoff, 61 barriers moved by 0.10 eV (root mean square; 12% of their mean), and most where the defect rearranges the film widely. Nine more had saddles whose filled level lay over r²SCAN's conduction edge or within 0.3 eV of it, and at least four of those ionised. Even with their electrons kept at the defect, the nine fell by 25% on average (17% in HSE06 at those structures), and two by over 75%. We found no measurement of single hops in a film, or of H⁻'s, so only H⁺'s long-range diffusion was tested. For H⁺ in crystalline In₂O₃, HSE06's diffusivity at 450 °C was 6 times the measured one, within our bar of 30 times, but its activation energy was 44% (0.21 eV) too high, which misses our bar of 25%. In amorphous InGaZnO₄, HSE06's diffusivity (a geometric mean of eight cells) was off from four measured ones by a factor of 12 (from the logarithms' root mean square), within the bar of 30, being about 12 times too low at 100 °C and 19 times too high at 400. Its activation energy was 54% (0.44 eV) over the slope through those four, which misses the bar of 25%, and the other methods' were 46 to 68% over. The search was widened after the first comparison, in which HSE06 had a factor of 14 and 61%. The four are from one study, by way of a later paper's figure, of films rich in H whose ratio we took to be 1:1:1, and don't lie on one line: deuterium's slope up to 200 °C is 0.89 eV, and H's from 300 °C is 1.29. In crystalline ZnO, where we set no bar as measured slopes disagree, HSE06's diffusivity at 300 °C was about 85 times two measured ones, which traps may lower. Models of films' anneals and transistors' drift that were built on like calculations have missed their tests against measurements."], "members": [{"member": "In:Ga:Zn = 0:1:2, cooled at 30 K/ps", "note": "Over 26 of 28 sites, with a standard error of about 0.04.", "r²SCAN": 0.58, "HSE06": 0.61, "DD-PBE0": 0.63, "HISS": 0.68, "HSE06, relaxed": 0.61}, {"member": "In:Ga:Zn = 1:3:6, cooled at 10 K/ps", "note": "Over 29 of 32 sites, with a standard error of about 0.04.", "r²SCAN": 0.68, "HSE06": 0.72, "DD-PBE0": 0.74, "HISS": 0.8, "HSE06, relaxed": 0.72}, {"member": "In:Ga:Zn = 1:1:2, cooled at 30 K/ps", "note": "Over 28 of 32 sites, with a standard error of about 0.05.", "r²SCAN": 0.66, "HSE06": 0.68, "DD-PBE0": 0.7, "HISS": 0.75, "HSE06, relaxed": 0.68}, {"member": "In:Ga:Zn = 2:1:2, cooled at 10 K/ps", "note": "Over 22 of 28 sites, with a standard error of about 0.05.", "r²SCAN": 0.69, "HSE06": 0.76, "DD-PBE0": 0.77, "HISS": 0.87, "HSE06, relaxed": 0.76}, {"member": "In:Ga:Zn = 3:1:2, cooled at 10 K/ps", "note": "Over 25 of 28 sites, with a standard error of about 0.05.", "r²SCAN": 0.66, "HSE06": 0.67, "DD-PBE0": 0.67, "HISS": 0.7, "HSE06, relaxed": 0.67}], "agreement": {"margin": 0.07, "all methods": {"on_each_member's_sign": {"agree": 5, "disagree": 0}, "on_each_pair's_order": {"agree": 2, "disagree": 0, "too_close_to_tell": 8}}, "HSE06 against r²SCAN": {"on_each_member's_sign": {"agree": 5, "disagree": 0}, "on_each_pair's_order": {"agree": 2, "disagree": 0, "too_close_to_tell": 8}, "mean_difference": 0.034, "mean_absolute_difference_as_percent_of_the_mean_size": 5.2, "mean_absolute_difference_in_changes_between_members_as_percent_of_their_mean_size": null}, "DD-PBE0 against r²SCAN": {"on_each_member's_sign": {"agree": 5, "disagree": 0}, "on_each_pair's_order": {"agree": 2, "disagree": 0, "too_close_to_tell": 8}, "mean_difference": 0.048, "mean_absolute_difference_as_percent_of_the_mean_size": 7.3, "mean_absolute_difference_in_changes_between_members_as_percent_of_their_mean_size": null}, "HISS against r²SCAN": {"on_each_member's_sign": {"agree": 5, "disagree": 0}, "on_each_pair's_order": {"agree": 2, "disagree": 0, "too_close_to_tell": 8}, "mean_difference": 0.106, "mean_absolute_difference_as_percent_of_the_mean_size": 16.2, "mean_absolute_difference_in_changes_between_members_as_percent_of_their_mean_size": null}, "HSE06, relaxed against r²SCAN": {"on_each_member's_sign": {"agree": 5, "disagree": 0}, "on_each_pair's_order": {"agree": 2, "disagree": 0, "too_close_to_tell": 8}, "mean_difference": 0.034, "mean_absolute_difference_as_percent_of_the_mean_size": 5.2, "mean_absolute_difference_in_changes_between_members_as_percent_of_their_mean_size": null}}}, {"quantity": "the mean over sites of log10 of the rate per second of the lowest hop found at charge +1 (the proton moves to another O), at 400 °C", "methods_and_checks": ["Plane-wave PAW DFT, in periodic amorphous cells of about 72 metal atoms that a learned potential quenched and r²SCAN relaxed. r²SCAN found the structures, and the hybrids are single points there. DD-PBE0 has 1/ε∞ of exact exchange, and HISS is a double range-separated hybrid. \"HSE06, relaxed\" is no single point, but has each structure converged again in HSE06. At each charge DFT relaxed starting structures about the site, and for a full shell that stayed there a learned potential proposed more. The lowest form at the site was taken, which needn't be the lowest in the cell. Where hops were searched, it then settled, step by step, into any lower minimum that it reaches with its electrons kept, either over less than 0.2 eV or, if that minimum is no hop away, by a way no higher than its lowest hop. Values are for the settled form unless they say otherwise. H was searched throughout one sphere, of radius 3.5 Å about an O, so its forms lie at different places. At +1 it's a hydroxyl. At −1 it was searched as H⁻ on metal, and separately as a hydroxyl beside two electrons that metals trap within 4.2 Å of the H, and a level takes the lower of those in each method unless it says otherwise. That second search mostly began by drawing two metals together as the O between them made way. It had no learned potential, hops or settling, so how fast its form arises is unknown, and charge 0 wasn't started from it. A hop moves an O or H by over 1.5 Å to another site, or changes what an H is bonded to. It keeps any trapped electrons at every minimum and saddle on its way, and in r²SCAN has a barrier back of at least 0.15 eV. Its barrier is r²SCAN's highest saddle over the start, with no zero-point energy or correction for images. Where it has several, those within 0.1 eV of that one were tested too, and some lower ones, as where its prefactor is large. Its rate adds the waiting time over any of them that lengthens the wait by a quarter or more in some method. An untested one may still be the slowest. A rate is along that one way, and counts no time in any minimum but the start. A hop's end may fall further. A single hop may be undone, so these aren't the activation energies of diffusion. A hop is a site's lowest of its sort in r²SCAN, even where the defect would sooner ionise. A site has no value where none of that sort was converged, and may have none where its search suggests a lower one, so those that have one needn't be typical. Nor has it one in a method in which the hop is shallow, with a filled level at its start or a counted saddle over the conduction edge or within 0.3 eV of it. Rates are from harmonic transition-state theory with quantum modes and no thermal expansion, times Skodje and Truhlar's tunnelling factor for a parabolic barrier. A prefactor is one saddle's rate divided by exp(−barrier/kT), so it includes the zero-point energy, which the barrier leaves out. Every method's rate has r²SCAN's prefactor, in which any other mode within 15 cm⁻¹ of zero counts as 15. Two sites of a cell that give the same values, as where they lead to one form, count once. The methods share their sites, so they can agree on a difference that is only the sites' scatter, and the margin is only about one standard error of a difference. Against the RPA at the same structures, 36 barriers of defects with H were on average 12% lower in r²SCAN, and 7 to 8% in HSE06 and DD-PBE0, while HISS's scattered by 12%. For 24 of bare vacancies, the root mean square difference was 5% in HSE06 and DD-PBE0, 10% in r²SCAN and 14% in HISS. Converged again in cells eight times as large, in r²SCAN at the lower cutoff, 61 barriers moved by 0.10 eV (root mean square; 12% of their mean), and most where the defect rearranges the film widely. Nine more had saddles whose filled level lay over r²SCAN's conduction edge or within 0.3 eV of it, and at least four of those ionised. Even with their electrons kept at the defect, the nine fell by 25% on average (17% in HSE06 at those structures), and two by over 75%. We found no measurement of single hops in a film, or of H⁻'s, so only H⁺'s long-range diffusion was tested. For H⁺ in crystalline In₂O₃, HSE06's diffusivity at 450 °C was 6 times the measured one, within our bar of 30 times, but its activation energy was 44% (0.21 eV) too high, which misses our bar of 25%. In amorphous InGaZnO₄, HSE06's diffusivity (a geometric mean of eight cells) was off from four measured ones by a factor of 12 (from the logarithms' root mean square), within the bar of 30, being about 12 times too low at 100 °C and 19 times too high at 400. Its activation energy was 54% (0.44 eV) over the slope through those four, which misses the bar of 25%, and the other methods' were 46 to 68% over. The search was widened after the first comparison, in which HSE06 had a factor of 14 and 61%. The four are from one study, by way of a later paper's figure, of films rich in H whose ratio we took to be 1:1:1, and don't lie on one line: deuterium's slope up to 200 °C is 0.89 eV, and H's from 300 °C is 1.29. In crystalline ZnO, where we set no bar as measured slopes disagree, HSE06's diffusivity at 300 °C was about 85 times two measured ones, which traps may lower. Models of films' anneals and transistors' drift that were built on like calculations have missed their tests against measurements."], "members": [{"member": "In:Ga:Zn = 0:1:2, cooled at 30 K/ps", "note": "Over 25 of 28 sites, with a standard error of about 0.32.", "r²SCAN": 9.4, "HSE06": 9.2, "DD-PBE0": 9.0, "HISS": 8.7, "HSE06, relaxed": 9.2}, {"member": "In:Ga:Zn = 1:3:6, cooled at 10 K/ps", "note": "Over 28 of 32 sites, with a standard error of about 0.33.", "r²SCAN": 8.6, "HSE06": 8.3, "DD-PBE0": 8.2, "HISS": 7.7, "HSE06, relaxed": 8.3}, {"member": "In:Ga:Zn = 1:1:2, cooled at 30 K/ps", "note": "Over 27 of 32 sites, with a standard error of about 0.33. At 1 of the 32 sites the hop is too fast for the theory in some method, and the mean takes its formula's rate all the same, up to kT/h.", "r²SCAN": 8.7, "HSE06": 8.5, "DD-PBE0": 8.4, "HISS": 8.0, "HSE06, relaxed": 8.5}, {"member": "In:Ga:Zn = 2:1:2, cooled at 10 K/ps", "note": "Over 22 of 28 sites, with a standard error of about 0.43. At 1 of the 28 sites the hop is too fast for the theory in some method, and the mean takes its formula's rate all the same, up to kT/h.", "r²SCAN": 8.5, "HSE06": 8.0, "DD-PBE0": 7.9, "HISS": 7.2, "HSE06, relaxed": 8.0}, {"member": "In:Ga:Zn = 3:1:2, cooled at 10 K/ps", "note": "Over 24 of 28 sites, with a standard error of about 0.37.", "r²SCAN": 8.6, "HSE06": 8.5, "DD-PBE0": 8.4, "HISS": 8.1, "HSE06, relaxed": 8.4}], "agreement": {"margin": 0.6, "all methods": {"on_each_member's_sign": {"agree": 5, "disagree": 0}, "on_each_pair's_order": {"agree": 2, "disagree": 0, "too_close_to_tell": 8}}, "HSE06 against r²SCAN": {"on_each_member's_sign": {"agree": 5, "disagree": 0}, "on_each_pair's_order": {"agree": 4, "disagree": 0, "too_close_to_tell": 6}, "mean_difference": -0.26, "mean_absolute_difference_as_percent_of_the_mean_size": 3.0, "mean_absolute_difference_in_changes_between_members_as_percent_of_their_mean_size": null}, "DD-PBE0 against r²SCAN": {"on_each_member's_sign": {"agree": 5, "disagree": 0}, "on_each_pair's_order": {"agree": 2, "disagree": 0, "too_close_to_tell": 8}, "mean_difference": -0.38, "mean_absolute_difference_as_percent_of_the_mean_size": 4.3, "mean_absolute_difference_in_changes_between_members_as_percent_of_their_mean_size": null}, "HISS against r²SCAN": {"on_each_member's_sign": {"agree": 5, "disagree": 0}, "on_each_pair's_order": {"agree": 3, "disagree": 0, "too_close_to_tell": 7}, "mean_difference": -0.82, "mean_absolute_difference_as_percent_of_the_mean_size": 9.4, "mean_absolute_difference_in_changes_between_members_as_percent_of_their_mean_size": null}, "HSE06, relaxed against r²SCAN": {"on_each_member's_sign": {"agree": 5, "disagree": 0}, "on_each_pair's_order": {"agree": 4, "disagree": 0, "too_close_to_tell": 6}, "mean_difference": -0.28, "mean_absolute_difference_as_percent_of_the_mean_size": 3.2, "mean_absolute_difference_in_changes_between_members_as_percent_of_their_mean_size": null}}}, {"quantity": "the mean over sites of the barrier of the lowest hop found at charge −1 (H moves among the metals), in eV", "methods_and_checks": ["Plane-wave PAW DFT, in periodic amorphous cells of about 72 metal atoms that a learned potential quenched and r²SCAN relaxed. r²SCAN found the structures, and the hybrids are single points there. DD-PBE0 has 1/ε∞ of exact exchange, and HISS is a double range-separated hybrid. \"HSE06, relaxed\" is no single point, but has each structure converged again in HSE06. At each charge DFT relaxed starting structures about the site, and for a full shell that stayed there a learned potential proposed more. The lowest form at the site was taken, which needn't be the lowest in the cell. Where hops were searched, it then settled, step by step, into any lower minimum that it reaches with its electrons kept, either over less than 0.2 eV or, if that minimum is no hop away, by a way no higher than its lowest hop. Values are for the settled form unless they say otherwise. H was searched throughout one sphere, of radius 3.5 Å about an O, so its forms lie at different places. At +1 it's a hydroxyl. At −1 it was searched as H⁻ on metal, and separately as a hydroxyl beside two electrons that metals trap within 4.2 Å of the H, and a level takes the lower of those in each method unless it says otherwise. That second search mostly began by drawing two metals together as the O between them made way. It had no learned potential, hops or settling, so how fast its form arises is unknown, and charge 0 wasn't started from it. A hop moves an O or H by over 1.5 Å to another site, or changes what an H is bonded to. It keeps any trapped electrons at every minimum and saddle on its way, and in r²SCAN has a barrier back of at least 0.15 eV. Its barrier is r²SCAN's highest saddle over the start, with no zero-point energy or correction for images. Where it has several, those within 0.1 eV of that one were tested too, and some lower ones, as where its prefactor is large. Its rate adds the waiting time over any of them that lengthens the wait by a quarter or more in some method. An untested one may still be the slowest. A rate is along that one way, and counts no time in any minimum but the start. A hop's end may fall further. A single hop may be undone, so these aren't the activation energies of diffusion. A hop is a site's lowest of its sort in r²SCAN, even where the defect would sooner ionise. A site has no value where none of that sort was converged, and may have none where its search suggests a lower one, so those that have one needn't be typical. Nor has it one in a method in which the hop is shallow, with a filled level at its start or a counted saddle over the conduction edge or within 0.3 eV of it. Two sites of a cell that give the same values, as where they lead to one form, count once. The methods share their sites, so they can agree on a difference that is only the sites' scatter, and the margin is only about one standard error of a difference. Against the RPA at the same structures, 36 barriers of defects with H were on average 12% lower in r²SCAN, and 7 to 8% in HSE06 and DD-PBE0, while HISS's scattered by 12%. For 24 of bare vacancies, the root mean square difference was 5% in HSE06 and DD-PBE0, 10% in r²SCAN and 14% in HISS. Converged again in cells eight times as large, in r²SCAN at the lower cutoff, 61 barriers moved by 0.10 eV (root mean square; 12% of their mean), and most where the defect rearranges the film widely. Nine more had saddles whose filled level lay over r²SCAN's conduction edge or within 0.3 eV of it, and at least four of those ionised. Even with their electrons kept at the defect, the nine fell by 25% on average (17% in HSE06 at those structures), and two by over 75%. We found no measurement of single hops in a film, or of H⁻'s, so only H⁺'s long-range diffusion was tested. For H⁺ in crystalline In₂O₃, HSE06's diffusivity at 450 °C was 6 times the measured one, within our bar of 30 times, but its activation energy was 44% (0.21 eV) too high, which misses our bar of 25%. In amorphous InGaZnO₄, HSE06's diffusivity (a geometric mean of eight cells) was off from four measured ones by a factor of 12 (from the logarithms' root mean square), within the bar of 30, being about 12 times too low at 100 °C and 19 times too high at 400. Its activation energy was 54% (0.44 eV) over the slope through those four, which misses the bar of 25%, and the other methods' were 46 to 68% over. The search was widened after the first comparison, in which HSE06 had a factor of 14 and 61%. The four are from one study, by way of a later paper's figure, of films rich in H whose ratio we took to be 1:1:1, and don't lie on one line: deuterium's slope up to 200 °C is 0.89 eV, and H's from 300 °C is 1.29. In crystalline ZnO, where we set no bar as measured slopes disagree, HSE06's diffusivity at 300 °C was about 85 times two measured ones, which traps may lower. Models of films' anneals and transistors' drift that were built on like calculations have missed their tests against measurements."], "members": [{"member": "In:Ga:Zn = 0:1:2, cooled at 30 K/ps", "note": "Over 26 of 28 sites, with a standard error of about 0.06. In r²SCAN the defect would probably ionise first at 1 of them.", "r²SCAN": 0.76, "HSE06": 0.77, "DD-PBE0": 0.78, "HISS": 0.8, "HSE06, relaxed": 0.78}, {"member": "In:Ga:Zn = 1:3:6, cooled at 10 K/ps", "note": "Over 29 of 32 sites, with a standard error of about 0.07. In r²SCAN the defect would probably ionise first at 2 of them.", "r²SCAN": 0.73, "HSE06": 0.76, "DD-PBE0": 0.78, "HISS": 0.84, "HSE06, relaxed": 0.77}, {"member": "In:Ga:Zn = 1:1:2, cooled at 30 K/ps", "note": "Over 30 of 32 sites, with a standard error of about 0.06. In r²SCAN the defect would probably ionise first at 3 of them.", "r²SCAN": 0.75, "HSE06": 0.78, "DD-PBE0": 0.8, "HISS": 0.86, "HSE06, relaxed": 0.79}, {"member": "In:Ga:Zn = 2:1:2, cooled at 10 K/ps", "note": "Over 20 of 28 sites, with a standard error of about 0.07. In r²SCAN the defect would probably ionise first at 9 of them.", "r²SCAN": 0.81, "HSE06": 0.83, "DD-PBE0": 0.84, "HISS": 0.89, "HSE06, relaxed": 0.83}, {"member": "In:Ga:Zn = 3:1:2, cooled at 10 K/ps", "note": "Over 22 of 28 sites, with a standard error of about 0.09. In r²SCAN the defect would probably ionise first at 9 of them.", "r²SCAN": 0.83, "HSE06": 0.84, "DD-PBE0": 0.84, "HISS": 0.91, "HSE06, relaxed": 0.83}], "agreement": {"margin": 0.13, "all methods": {"on_each_member's_sign": {"agree": 5, "disagree": 0}, "on_each_pair's_order": {"agree": 0, "disagree": 0, "too_close_to_tell": 10}}, "HSE06 against r²SCAN": {"on_each_member's_sign": {"agree": 5, "disagree": 0}, "on_each_pair's_order": {"agree": 0, "disagree": 0, "too_close_to_tell": 10}, "mean_difference": 0.02, "mean_absolute_difference_as_percent_of_the_mean_size": 2.6, "mean_absolute_difference_in_changes_between_members_as_percent_of_their_mean_size": null}, "DD-PBE0 against r²SCAN": {"on_each_member's_sign": {"agree": 5, "disagree": 0}, "on_each_pair's_order": {"agree": 0, "disagree": 0, "too_close_to_tell": 10}, "mean_difference": 0.032, "mean_absolute_difference_as_percent_of_the_mean_size": 4.1, "mean_absolute_difference_in_changes_between_members_as_percent_of_their_mean_size": null}, "HISS against r²SCAN": {"on_each_member's_sign": {"agree": 5, "disagree": 0}, "on_each_pair's_order": {"agree": 0, "disagree": 0, "too_close_to_tell": 10}, "mean_difference": 0.084, "mean_absolute_difference_as_percent_of_the_mean_size": 10.8, "mean_absolute_difference_in_changes_between_members_as_percent_of_their_mean_size": null}, "HSE06, relaxed against r²SCAN": {"on_each_member's_sign": {"agree": 5, "disagree": 0}, "on_each_pair's_order": {"agree": 0, "disagree": 0, "too_close_to_tell": 10}, "mean_difference": 0.024, "mean_absolute_difference_as_percent_of_the_mean_size": 3.1, "mean_absolute_difference_in_changes_between_members_as_percent_of_their_mean_size": null}}}, {"quantity": "the mean over sites of log10 of the rate per second of the lowest hop found at charge −1 (H moves among the metals), at 400 °C", "methods_and_checks": ["Plane-wave PAW DFT, in periodic amorphous cells of about 72 metal atoms that a learned potential quenched and r²SCAN relaxed. r²SCAN found the structures, and the hybrids are single points there. DD-PBE0 has 1/ε∞ of exact exchange, and HISS is a double range-separated hybrid. \"HSE06, relaxed\" is no single point, but has each structure converged again in HSE06. At each charge DFT relaxed starting structures about the site, and for a full shell that stayed there a learned potential proposed more. The lowest form at the site was taken, which needn't be the lowest in the cell. Where hops were searched, it then settled, step by step, into any lower minimum that it reaches with its electrons kept, either over less than 0.2 eV or, if that minimum is no hop away, by a way no higher than its lowest hop. Values are for the settled form unless they say otherwise. H was searched throughout one sphere, of radius 3.5 Å about an O, so its forms lie at different places. At +1 it's a hydroxyl. At −1 it was searched as H⁻ on metal, and separately as a hydroxyl beside two electrons that metals trap within 4.2 Å of the H, and a level takes the lower of those in each method unless it says otherwise. That second search mostly began by drawing two metals together as the O between them made way. It had no learned potential, hops or settling, so how fast its form arises is unknown, and charge 0 wasn't started from it. A hop moves an O or H by over 1.5 Å to another site, or changes what an H is bonded to. It keeps any trapped electrons at every minimum and saddle on its way, and in r²SCAN has a barrier back of at least 0.15 eV. Its barrier is r²SCAN's highest saddle over the start, with no zero-point energy or correction for images. Where it has several, those within 0.1 eV of that one were tested too, and some lower ones, as where its prefactor is large. Its rate adds the waiting time over any of them that lengthens the wait by a quarter or more in some method. An untested one may still be the slowest. A rate is along that one way, and counts no time in any minimum but the start. A hop's end may fall further. A single hop may be undone, so these aren't the activation energies of diffusion. A hop is a site's lowest of its sort in r²SCAN, even where the defect would sooner ionise. A site has no value where none of that sort was converged, and may have none where its search suggests a lower one, so those that have one needn't be typical. Nor has it one in a method in which the hop is shallow, with a filled level at its start or a counted saddle over the conduction edge or within 0.3 eV of it. Rates are from harmonic transition-state theory with quantum modes and no thermal expansion, times Skodje and Truhlar's tunnelling factor for a parabolic barrier. A prefactor is one saddle's rate divided by exp(−barrier/kT), so it includes the zero-point energy, which the barrier leaves out. Every method's rate has r²SCAN's prefactor, in which any other mode within 15 cm⁻¹ of zero counts as 15. Two sites of a cell that give the same values, as where they lead to one form, count once. The methods share their sites, so they can agree on a difference that is only the sites' scatter, and the margin is only about one standard error of a difference. Against the RPA at the same structures, 36 barriers of defects with H were on average 12% lower in r²SCAN, and 7 to 8% in HSE06 and DD-PBE0, while HISS's scattered by 12%. For 24 of bare vacancies, the root mean square difference was 5% in HSE06 and DD-PBE0, 10% in r²SCAN and 14% in HISS. Converged again in cells eight times as large, in r²SCAN at the lower cutoff, 61 barriers moved by 0.10 eV (root mean square; 12% of their mean), and most where the defect rearranges the film widely. Nine more had saddles whose filled level lay over r²SCAN's conduction edge or within 0.3 eV of it, and at least four of those ionised. Even with their electrons kept at the defect, the nine fell by 25% on average (17% in HSE06 at those structures), and two by over 75%. We found no measurement of single hops in a film, or of H⁻'s, so only H⁺'s long-range diffusion was tested. For H⁺ in crystalline In₂O₃, HSE06's diffusivity at 450 °C was 6 times the measured one, within our bar of 30 times, but its activation energy was 44% (0.21 eV) too high, which misses our bar of 25%. In amorphous InGaZnO₄, HSE06's diffusivity (a geometric mean of eight cells) was off from four measured ones by a factor of 12 (from the logarithms' root mean square), within the bar of 30, being about 12 times too low at 100 °C and 19 times too high at 400. Its activation energy was 54% (0.44 eV) over the slope through those four, which misses the bar of 25%, and the other methods' were 46 to 68% over. The search was widened after the first comparison, in which HSE06 had a factor of 14 and 61%. The four are from one study, by way of a later paper's figure, of films rich in H whose ratio we took to be 1:1:1, and don't lie on one line: deuterium's slope up to 200 °C is 0.89 eV, and H's from 300 °C is 1.29. In crystalline ZnO, where we set no bar as measured slopes disagree, HSE06's diffusivity at 300 °C was about 85 times two measured ones, which traps may lower. Models of films' anneals and transistors' drift that were built on like calculations have missed their tests against measurements."], "members": [{"member": "In:Ga:Zn = 0:1:2, cooled at 30 K/ps", "note": "Over 26 of 28 sites, with a standard error of about 0.39. In r²SCAN the defect would probably ionise first at 1 of them.", "r²SCAN": 7.5, "HSE06": 7.4, "DD-PBE0": 7.3, "HISS": 7.2, "HSE06, relaxed": 7.3}, {"member": "In:Ga:Zn = 1:3:6, cooled at 10 K/ps", "note": "Over 29 of 32 sites, with a standard error of about 0.54. In r²SCAN the defect would probably ionise first at 2 of them.", "r²SCAN": 7.7, "HSE06": 7.4, "DD-PBE0": 7.3, "HISS": 6.9, "HSE06, relaxed": 7.4}, {"member": "In:Ga:Zn = 1:1:2, cooled at 30 K/ps", "note": "Over 30 of 32 sites, with a standard error of about 0.47. In r²SCAN the defect would probably ionise first at 3 of them.", "r²SCAN": 7.7, "HSE06": 7.4, "DD-PBE0": 7.3, "HISS": 6.8, "HSE06, relaxed": 7.4}, {"member": "In:Ga:Zn = 2:1:2, cooled at 10 K/ps", "note": "Over 20 of 28 sites, with a standard error of about 0.52. In r²SCAN the defect would probably ionise first at 9 of them.", "r²SCAN": 7.3, "HSE06": 7.1, "DD-PBE0": 7.1, "HISS": 6.7, "HSE06, relaxed": 7.1}, {"member": "In:Ga:Zn = 3:1:2, cooled at 10 K/ps", "note": "Over 22 of 28 sites, with a standard error of about 0.60. In r²SCAN the defect would probably ionise first at 9 of them.", "r²SCAN": 7.0, "HSE06": 6.9, "DD-PBE0": 6.9, "HISS": 6.4, "HSE06, relaxed": 7.0}], "agreement": {"margin": 0.85, "all methods": {"on_each_member's_sign": {"agree": 5, "disagree": 0}, "on_each_pair's_order": {"agree": 0, "disagree": 0, "too_close_to_tell": 10}}, "HSE06 against r²SCAN": {"on_each_member's_sign": {"agree": 5, "disagree": 0}, "on_each_pair's_order": {"agree": 0, "disagree": 0, "too_close_to_tell": 10}, "mean_difference": -0.2, "mean_absolute_difference_as_percent_of_the_mean_size": 2.7, "mean_absolute_difference_in_changes_between_members_as_percent_of_their_mean_size": null}, "DD-PBE0 against r²SCAN": {"on_each_member's_sign": {"agree": 5, "disagree": 0}, "on_each_pair's_order": {"agree": 0, "disagree": 0, "too_close_to_tell": 10}, "mean_difference": -0.26, "mean_absolute_difference_as_percent_of_the_mean_size": 3.5, "mean_absolute_difference_in_changes_between_members_as_percent_of_their_mean_size": null}, "HISS against r²SCAN": {"on_each_member's_sign": {"agree": 5, "disagree": 0}, "on_each_pair's_order": {"agree": 0, "disagree": 0, "too_close_to_tell": 10}, "mean_difference": -0.64, "mean_absolute_difference_as_percent_of_the_mean_size": 8.6, "mean_absolute_difference_in_changes_between_members_as_percent_of_their_mean_size": null}, "HSE06, relaxed against r²SCAN": {"on_each_member's_sign": {"agree": 5, "disagree": 0}, "on_each_pair's_order": {"agree": 0, "disagree": 0, "too_close_to_tell": 10}, "mean_difference": -0.2, "mean_absolute_difference_as_percent_of_the_mean_size": 2.7, "mean_absolute_difference_in_changes_between_members_as_percent_of_their_mean_size": null}}}, {"quantity": "the mean over sites of the barrier of the lowest hop found at charge −1 (from H on metal to a hydroxyl), in eV", "methods_and_checks": ["Plane-wave PAW DFT, in periodic amorphous cells of about 72 metal atoms that a learned potential quenched and r²SCAN relaxed. r²SCAN found the structures, and the hybrids are single points there. DD-PBE0 has 1/ε∞ of exact exchange, and HISS is a double range-separated hybrid. \"HSE06, relaxed\" is no single point, but has each structure converged again in HSE06. At each charge DFT relaxed starting structures about the site, and for a full shell that stayed there a learned potential proposed more. The lowest form at the site was taken, which needn't be the lowest in the cell. Where hops were searched, it then settled, step by step, into any lower minimum that it reaches with its electrons kept, either over less than 0.2 eV or, if that minimum is no hop away, by a way no higher than its lowest hop. Values are for the settled form unless they say otherwise. H was searched throughout one sphere, of radius 3.5 Å about an O, so its forms lie at different places. At +1 it's a hydroxyl. At −1 it was searched as H⁻ on metal, and separately as a hydroxyl beside two electrons that metals trap within 4.2 Å of the H, and a level takes the lower of those in each method unless it says otherwise. That second search mostly began by drawing two metals together as the O between them made way. It had no learned potential, hops or settling, so how fast its form arises is unknown, and charge 0 wasn't started from it. A hop moves an O or H by over 1.5 Å to another site, or changes what an H is bonded to. It keeps any trapped electrons at every minimum and saddle on its way, and in r²SCAN has a barrier back of at least 0.15 eV. Its barrier is r²SCAN's highest saddle over the start, with no zero-point energy or correction for images. Where it has several, those within 0.1 eV of that one were tested too, and some lower ones, as where its prefactor is large. Its rate adds the waiting time over any of them that lengthens the wait by a quarter or more in some method. An untested one may still be the slowest. A rate is along that one way, and counts no time in any minimum but the start. A hop's end may fall further. A single hop may be undone, so these aren't the activation energies of diffusion. A hop is a site's lowest of its sort in r²SCAN, even where the defect would sooner ionise. A site has no value where none of that sort was converged, and may have none where its search suggests a lower one, so those that have one needn't be typical. Nor has it one in a method in which the hop is shallow, with a filled level at its start or a counted saddle over the conduction edge or within 0.3 eV of it. Two sites of a cell that give the same values, as where they lead to one form, count once. The methods share their sites, so they can agree on a difference that is only the sites' scatter, and the margin is only about one standard error of a difference. Against the RPA at the same structures, 36 barriers of defects with H were on average 12% lower in r²SCAN, and 7 to 8% in HSE06 and DD-PBE0, while HISS's scattered by 12%. For 24 of bare vacancies, the root mean square difference was 5% in HSE06 and DD-PBE0, 10% in r²SCAN and 14% in HISS. Converged again in cells eight times as large, in r²SCAN at the lower cutoff, 61 barriers moved by 0.10 eV (root mean square; 12% of their mean), and most where the defect rearranges the film widely. Nine more had saddles whose filled level lay over r²SCAN's conduction edge or within 0.3 eV of it, and at least four of those ionised. Even with their electrons kept at the defect, the nine fell by 25% on average (17% in HSE06 at those structures), and two by over 75%. We found no measurement of single hops in a film, or of H⁻'s, so only H⁺'s long-range diffusion was tested. For H⁺ in crystalline In₂O₃, HSE06's diffusivity at 450 °C was 6 times the measured one, within our bar of 30 times, but its activation energy was 44% (0.21 eV) too high, which misses our bar of 25%. In amorphous InGaZnO₄, HSE06's diffusivity (a geometric mean of eight cells) was off from four measured ones by a factor of 12 (from the logarithms' root mean square), within the bar of 30, being about 12 times too low at 100 °C and 19 times too high at 400. Its activation energy was 54% (0.44 eV) over the slope through those four, which misses the bar of 25%, and the other methods' were 46 to 68% over. The search was widened after the first comparison, in which HSE06 had a factor of 14 and 61%. The four are from one study, by way of a later paper's figure, of films rich in H whose ratio we took to be 1:1:1, and don't lie on one line: deuterium's slope up to 200 °C is 0.89 eV, and H's from 300 °C is 1.29. In crystalline ZnO, where we set no bar as measured slopes disagree, HSE06's diffusivity at 300 °C was about 85 times two measured ones, which traps may lower. Models of films' anneals and transistors' drift that were built on like calculations have missed their tests against measurements."], "members": [{"member": "In:Ga:Zn = 0:1:2, cooled at 30 K/ps", "note": "Over 23 of 28 sites, with a standard error of about 0.08. In r²SCAN the defect would probably ionise first at 1 of them, and the hop is shallow at 6 of them, where a larger cell would probably lower its barrier.", "HSE06": 1.32, "DD-PBE0": 1.39, "HISS": 1.53, "HSE06, relaxed": 1.32}, {"member": "In:Ga:Zn = 1:3:6, cooled at 10 K/ps", "note": "Over 16 of 32 sites, with a standard error of about 0.08. In r²SCAN the hop is shallow at 8 of them, where a larger cell would probably lower its barrier.", "HSE06": 1.25, "DD-PBE0": 1.31, "HISS": 1.47, "HSE06, relaxed": 1.25}, {"member": "In:Ga:Zn = 1:1:2, cooled at 30 K/ps", "note": "Over 10 of 32 sites, with a standard error of about 0.11. In r²SCAN the defect would probably ionise first at 2 of them, and the hop is shallow at 8 of them, where a larger cell would probably lower its barrier.", "HSE06": 1.27, "DD-PBE0": 1.31, "HISS": 1.47, "HSE06, relaxed": 1.26}, {"member": "In:Ga:Zn = 2:1:2, cooled at 10 K/ps", "note": "Over 4 of 28 sites, with a standard error of about 0.11. In r²SCAN the defect would probably ionise first at 2 of them, and the hop is shallow at 4 of them, where a larger cell would probably lower its barrier.", "HSE06": 1.59, "DD-PBE0": 1.62, "HISS": 1.82, "HSE06, relaxed": 1.59}, {"member": "In:Ga:Zn = 3:1:2, cooled at 10 K/ps", "note": "Over 8 of 28 sites, with a standard error of about 0.16. In r²SCAN the defect would probably ionise first at 3 of them, and the hop is shallow at 6 of them, where a larger cell would probably lower its barrier.", "HSE06": 1.27, "DD-PBE0": 1.3, "HISS": 1.49, "HSE06, relaxed": 1.26}], "agreement": {"margin": 0.23, "all methods": {"on_each_member's_sign": {"agree": 5, "disagree": 0}, "on_each_pair's_order": {"agree": 3, "disagree": 0, "too_close_to_tell": 7}}, "DD-PBE0 against HSE06": {"on_each_member's_sign": {"agree": 5, "disagree": 0}, "on_each_pair's_order": {"agree": 3, "disagree": 0, "too_close_to_tell": 7}, "mean_difference": 0.046, "mean_absolute_difference_as_percent_of_the_mean_size": 3.4, "mean_absolute_difference_in_changes_between_members_as_percent_of_their_mean_size": null}, "HISS against HSE06": {"on_each_member's_sign": {"agree": 5, "disagree": 0}, "on_each_pair's_order": {"agree": 4, "disagree": 0, "too_close_to_tell": 6}, "mean_difference": 0.216, "mean_absolute_difference_as_percent_of_the_mean_size": 16.1, "mean_absolute_difference_in_changes_between_members_as_percent_of_their_mean_size": null}, "HSE06, relaxed against HSE06": {"on_each_member's_sign": {"agree": 5, "disagree": 0}, "on_each_pair's_order": {"agree": 4, "disagree": 0, "too_close_to_tell": 6}, "mean_difference": -0.004, "mean_absolute_difference_as_percent_of_the_mean_size": 0.3, "mean_absolute_difference_in_changes_between_members_as_percent_of_their_mean_size": null}}}, {"quantity": "the mean over sites of log10 of the rate per second of the lowest hop found at charge −1 (from H on metal to a hydroxyl), at 400 °C", "methods_and_checks": ["Plane-wave PAW DFT, in periodic amorphous cells of about 72 metal atoms that a learned potential quenched and r²SCAN relaxed. r²SCAN found the structures, and the hybrids are single points there. DD-PBE0 has 1/ε∞ of exact exchange, and HISS is a double range-separated hybrid. \"HSE06, relaxed\" is no single point, but has each structure converged again in HSE06. At each charge DFT relaxed starting structures about the site, and for a full shell that stayed there a learned potential proposed more. The lowest form at the site was taken, which needn't be the lowest in the cell. Where hops were searched, it then settled, step by step, into any lower minimum that it reaches with its electrons kept, either over less than 0.2 eV or, if that minimum is no hop away, by a way no higher than its lowest hop. Values are for the settled form unless they say otherwise. H was searched throughout one sphere, of radius 3.5 Å about an O, so its forms lie at different places. At +1 it's a hydroxyl. At −1 it was searched as H⁻ on metal, and separately as a hydroxyl beside two electrons that metals trap within 4.2 Å of the H, and a level takes the lower of those in each method unless it says otherwise. That second search mostly began by drawing two metals together as the O between them made way. It had no learned potential, hops or settling, so how fast its form arises is unknown, and charge 0 wasn't started from it. A hop moves an O or H by over 1.5 Å to another site, or changes what an H is bonded to. It keeps any trapped electrons at every minimum and saddle on its way, and in r²SCAN has a barrier back of at least 0.15 eV. Its barrier is r²SCAN's highest saddle over the start, with no zero-point energy or correction for images. Where it has several, those within 0.1 eV of that one were tested too, and some lower ones, as where its prefactor is large. Its rate adds the waiting time over any of them that lengthens the wait by a quarter or more in some method. An untested one may still be the slowest. A rate is along that one way, and counts no time in any minimum but the start. A hop's end may fall further. A single hop may be undone, so these aren't the activation energies of diffusion. A hop is a site's lowest of its sort in r²SCAN, even where the defect would sooner ionise. A site has no value where none of that sort was converged, and may have none where its search suggests a lower one, so those that have one needn't be typical. Nor has it one in a method in which the hop is shallow, with a filled level at its start or a counted saddle over the conduction edge or within 0.3 eV of it. Rates are from harmonic transition-state theory with quantum modes and no thermal expansion, times Skodje and Truhlar's tunnelling factor for a parabolic barrier. A prefactor is one saddle's rate divided by exp(−barrier/kT), so it includes the zero-point energy, which the barrier leaves out. Every method's rate has r²SCAN's prefactor, in which any other mode within 15 cm⁻¹ of zero counts as 15. Two sites of a cell that give the same values, as where they lead to one form, count once. The methods share their sites, so they can agree on a difference that is only the sites' scatter, and the margin is only about one standard error of a difference. Against the RPA at the same structures, 36 barriers of defects with H were on average 12% lower in r²SCAN, and 7 to 8% in HSE06 and DD-PBE0, while HISS's scattered by 12%. For 24 of bare vacancies, the root mean square difference was 5% in HSE06 and DD-PBE0, 10% in r²SCAN and 14% in HISS. Converged again in cells eight times as large, in r²SCAN at the lower cutoff, 61 barriers moved by 0.10 eV (root mean square; 12% of their mean), and most where the defect rearranges the film widely. Nine more had saddles whose filled level lay over r²SCAN's conduction edge or within 0.3 eV of it, and at least four of those ionised. Even with their electrons kept at the defect, the nine fell by 25% on average (17% in HSE06 at those structures), and two by over 75%. We found no measurement of single hops in a film, or of H⁻'s, so only H⁺'s long-range diffusion was tested. For H⁺ in crystalline In₂O₃, HSE06's diffusivity at 450 °C was 6 times the measured one, within our bar of 30 times, but its activation energy was 44% (0.21 eV) too high, which misses our bar of 25%. In amorphous InGaZnO₄, HSE06's diffusivity (a geometric mean of eight cells) was off from four measured ones by a factor of 12 (from the logarithms' root mean square), within the bar of 30, being about 12 times too low at 100 °C and 19 times too high at 400. Its activation energy was 54% (0.44 eV) over the slope through those four, which misses the bar of 25%, and the other methods' were 46 to 68% over. The search was widened after the first comparison, in which HSE06 had a factor of 14 and 61%. The four are from one study, by way of a later paper's figure, of films rich in H whose ratio we took to be 1:1:1, and don't lie on one line: deuterium's slope up to 200 °C is 0.89 eV, and H's from 300 °C is 1.29. In crystalline ZnO, where we set no bar as measured slopes disagree, HSE06's diffusivity at 300 °C was about 85 times two measured ones, which traps may lower. Models of films' anneals and transistors' drift that were built on like calculations have missed their tests against measurements."], "members": [{"member": "In:Ga:Zn = 0:1:2, cooled at 30 K/ps", "note": "Over 23 of 28 sites, with a standard error of about 0.53. In r²SCAN the defect would probably ionise first at 1 of them, and the hop is shallow at 6 of them, where a larger cell would probably lower its barrier.", "HSE06": 4.0, "DD-PBE0": 3.4, "HISS": 2.4, "HSE06, relaxed": 4.0}, {"member": "In:Ga:Zn = 1:3:6, cooled at 10 K/ps", "note": "Over 15 of 32 sites, with a standard error of about 0.60. In r²SCAN the hop is shallow at 7 of them, where a larger cell would probably lower its barrier.", "HSE06": 4.6, "DD-PBE0": 4.2, "HISS": 3.0, "HSE06, relaxed": 4.6}, {"member": "In:Ga:Zn = 1:1:2, cooled at 30 K/ps", "note": "Over 10 of 32 sites, with a standard error of about 0.80. In r²SCAN the defect would probably ionise first at 2 of them, and the hop is shallow at 8 of them, where a larger cell would probably lower its barrier.", "HSE06": 4.6, "DD-PBE0": 4.3, "HISS": 3.1, "HSE06, relaxed": 4.7}, {"member": "In:Ga:Zn = 2:1:2, cooled at 10 K/ps", "note": "Over 4 of 28 sites, with a standard error of about 0.74. In r²SCAN the defect would probably ionise first at 2 of them, and the hop is shallow at 4 of them, where a larger cell would probably lower its barrier.", "HSE06": 2.3, "DD-PBE0": 2.0, "HISS": 0.5, "HSE06, relaxed": 2.3}, {"member": "In:Ga:Zn = 3:1:2, cooled at 10 K/ps", "note": "Over 8 of 28 sites, with a standard error of about 1.26. In r²SCAN the defect would probably ionise first at 3 of them, and the hop is shallow at 6 of them, where a larger cell would probably lower its barrier.", "HSE06": 4.4, "DD-PBE0": 4.2, "HISS": 2.8, "HSE06, relaxed": 4.5}], "agreement": {"margin": 1.77, "all methods": {"on_each_member's_sign": {"agree": 4, "disagree": 0, "too_close_to_tell": 1}, "on_each_pair's_order": {"agree": 3, "disagree": 0, "too_close_to_tell": 7}}, "DD-PBE0 against HSE06": {"on_each_member's_sign": {"agree": 5, "disagree": 0}, "on_each_pair's_order": {"agree": 3, "disagree": 0, "too_close_to_tell": 7}, "mean_difference": -0.36, "mean_absolute_difference_as_percent_of_the_mean_size": 9.0, "mean_absolute_difference_in_changes_between_members_as_percent_of_their_mean_size": null}, "HISS against HSE06": {"on_each_member's_sign": {"agree": 4, "disagree": 0, "too_close_to_tell": 1}, "on_each_pair's_order": {"agree": 3, "disagree": 0, "too_close_to_tell": 7}, "mean_difference": -1.62, "mean_absolute_difference_as_percent_of_the_mean_size": 40.7, "mean_absolute_difference_in_changes_between_members_as_percent_of_their_mean_size": null}, "HSE06, relaxed against HSE06": {"on_each_member's_sign": {"agree": 5, "disagree": 0}, "on_each_pair's_order": {"agree": 3, "disagree": 0, "too_close_to_tell": 7}, "mean_difference": 0.04, "mean_absolute_difference_as_percent_of_the_mean_size": 1.0, "mean_absolute_difference_in_changes_between_members_as_percent_of_their_mean_size": null}}}]}